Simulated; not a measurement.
{"material": "Ba in Pd at 850 K", "family": "solutes at the grain boundaries of liners, plugs and other chip metals", "design": {"metal": "Pd", "solute": "Ba", "kelvin": 850}, "subject": "A solute's segregation to high-angle grain boundaries of a metal", "method": "The DFT code: r²SCAN with PAW at 420 eV and Gaussian smearing of 0.2 eV, extrapolated to none, with spin where the host is Co, and a starting spin on solutes that may keep one. One solute lies in a crystal of 96 to 128 atoms, or at one of three high-angle boundaries in a periodic bicrystal of 80 to 112. The learned potential PET-OMat (or PET-MAD, for Ti, and for O and F in Co, Mo and W) picks up to four sites at each, and DFT relaxes them. The boundaries' widths, the harmonic vibrations and the thermal expansion come from such a potential. White and Coghlan's isotherm combines the sites. Each energy is corrected, from DFT's stress, for the strain that the cell would release if the grain could swell or the boundary widen. The boundary's stiffness is the potential's.", "check_against_measurements": {"summary": "No usable free energy of one solute was found measured in any of these metals, so the checks are on others. On fourteen pairs in Cu, Ni, Al, Pt and Nb, the change between two solutes was 0.28 eV off, against 0.46 for predicting no change, and on ten in Fe it was 0.55 against 0.35, mostly since P and S were 1.1 and 0.7 eV too strong, with nearly every large change in the right direction. The measured values were about 0.6 of ours, so the error grows with the strength. Four pairs in hcp metals were checked, which is too few for a verdict. Ca and Y in Mg (−0.37 and −0.25 eV) were near the −0.32 and −0.27 that we derived from single boundaries' profiles (Mouhib 2024, whose own value from the peak is about −0.16, and Robson 2016). Co and Cr in Zr were too strong by 1.2 and 0.5 eV, against tracer diffusion's −0.07 and 0 (Corvalán Moya 2007), and the cause is unchecked. In an as-grown Ru film, which needn't be at equilibrium, one impurity that segregates in our calculation wasn't enriched at the boundaries (Wang and co-workers). Nothing checks the deepest site or the added volume, and the clean boundaries' energies, which the reports print, failed a check against hot metals, by threefold in W and Mo.", "properties": {"free energy of segregation to the boundaries": {"bar": "unchecked", "least_change_taken_as_resolved": "0.7 eV"}}, "failed": {"a clean boundary's energy": "an error in a change of 0.60 in the logarithm, against a bar of 0.30 and 0.50 for predicting no change"}}, "limits": "Three ordered boundaries stand for a polycrystal's. The sites fill independently, so solutes neither attract nor repel one another, beyond their own images 5 to 10 Å away. Whether the solute would dissolve or precipitate isn't tested. A site is set aside if the boundary rebuilds around it and stays so without the solute. In the small cell one grain can slide about 1 Å towards a solute. Such sites are kept, and their number is rough. A solute with no preference comes out near −0.05 eV, since the sites that are counted can make several monolayers. The boundaries in Ti, hcp Co and Au include twins or other boundaries of low energy, since some that are more general rebuild in the potential. r²SCAN in the DFT code gives hcp Co a fault of −75 mJ/m², against a measured 27 (Korner 1983), and magnetises Pd, which is held nonmagnetic here. The causes are unchecked. A solute with spin starts from one state in each cell, and no lower one is sought. In test cells of non-magnetic metals, of which only Cu's had a grain boundary, other starts lowered none by more than 0.13 eV, except Co in Au (0.7 eV). At the twist boundaries of Ti and hcp Co, the k-mesh lacks some of the cell's symmetry along its long axis, which the DFT code may warn of. The effect wasn't measured.", "values": [{"property": "volume that one dissolved atom adds", "value": 16.845, "unit": "Å³"}, {"property": "free energy of segregation to the boundaries", "value": -1.266, "unit": "eV"}, {"property": "segregation energy at the deepest site that was calculated", "value": -1.746, "unit": "eV"}], "free_energy_of_segregation_eV_by_kelvin": {"400": -1.473, "500": -1.417, "600": -1.365, "700": -1.319, "800": -1.282, "900": -1.252}, "report": "Pd is fcc here, with a = 3.908 Å and a bulk modulus of 184 GPa.\nIn the grain, Ba (in place of one Pd, 12 neighbours at 2.88 Å and the next at 3.91) changes the volume by +16.84 Å³, or +113% of one Pd atom's. The learned potential PET-OMat relaxed that cell, and r²SCAN relaxed it further.\nThe energy to move one Ba from the grain to each site, without vibrations, so that a negative one attracts it. The learned potential PET-OMat picked and first relaxed these sites, and r²SCAN in the DFT code relaxed them further wherever its forces asked for that. A site's number names a place in that clean boundary, and is the same for every solute in this metal. Its count can take in other sites that are nearly alike.\n  Σ5(210) tilt, clean 0.96 J/m² at 0 K:\n    -1.75 eV, counted as 5.9 sites/nm² (in place of one Pd, 0.1 Å from site 4, 12 neighbours at 2.98–3.03 Å and the next at 3.84)\n    -1.69 eV, counted as 5.9 sites/nm² (in place of one Pd, 0.6 Å from site 3, 15 neighbours at 2.86–3.38 Å and the next at 3.93)\n    -1.67 eV, counted as 5.9 sites/nm² (in place of one Pd, 0.6 Å from site 5, 15 neighbours at 2.87–3.42 Å and the next at 3.93)\n    -1.59 eV, counted as 0.7 sites/nm² (interstitial, with the grains slid, 7 neighbours at 2.71–3.20 Å and the next at 3.37)\n    Sites set aside, since the metal stayed rebuilt in the potential once the solute was gone: 1.\n  Σ9(221) tilt, clean 0.80 J/m² at 0 K:\n    -1.23 eV, counted as 4.4 sites/nm² (in place of one Pd, 0.5 Å from site 3, with like sites only 2.76 Å apart, 13 neighbours at 2.69–3.38 Å and the next at 3.64), with an unstable mode in the potential\n    -1.21 eV, counted as 4.4 sites/nm² (in place of one Pd, 0.6 Å from site 2, with like sites only 2.76 Å apart, 15 neighbours at 2.68–3.64 Å and the next at 3.90)\n    -0.81 eV, counted as 4.4 sites/nm² (in place of one Pd, 0.4 Å from site 5, with like sites only 2.76 Å apart, 13 neighbours at 2.78–3.39 Å and the next at 3.98)\n  Σ5(100) twist, clean 0.73 J/m² at 0 K:\n    -1.28 eV, counted as 5.2 sites/nm² (in place of one Pd, 0.0 Å from site 2, 12 neighbours at 2.94–3.02 Å and the next at 3.80)\n    -1.18 eV, counted as 21.0 sites/nm² (in place of one Pd, 0.3 Å from site 1, with like sites only 2.55 Å apart, 11 neighbours at 2.63–3.22 Å and the next at 3.50)\n    -0.97 eV, counted as 5.2 sites/nm² (in place of one Pd, 0.3 Å from site 4, 12 neighbours at 2.95–3.00 Å and the next at 3.77)\n    Sites set aside, since the metal stayed rebuilt in the potential once the solute was gone: 1.\nTo the three boundaries together, at 850 K and a quarter of a monolayer, the free energy of segregation is -1.27 eV. It would be -1.58 without the vibrations and thermal expansion, which are the learned potential's, on the structures that it relaxed.", "cells": [{"cell": "clean grain", "k_mesh": [6, 6, 6], "energy_eV": -754458.8097940629, "stress_GPa": [[-0.1881, 0.0, 0.0], [0.0, -0.1881, -0.0], [0.0, -0.0, -0.1881]], "total_site_moment_bohr_magnetons": 0.0, "start_made_by": "the ideal lattice", "start_angstrom": {"symbols": ["Pd", "Pd", "Pd", "Pd", "Pd", "Pd", "Pd", "Pd", "Pd", "Pd", "Pd", "Pd", "Pd", "Pd", "Pd", "Pd", "Pd", "Pd", "Pd", "Pd", "Pd", "Pd", "Pd", "Pd", "Pd", "Pd", "Pd", "Pd", "Pd", "Pd", "Pd", "Pd", "Pd", "Pd", "Pd", "Pd", "Pd", "Pd", "Pd", "Pd", "Pd", "Pd", "Pd", "Pd", "Pd", "Pd", "Pd", "Pd", "Pd", "Pd", "Pd", "Pd", "Pd", "Pd", "Pd", "Pd", "Pd", "Pd", "Pd", "Pd", "Pd", "Pd", "Pd", "Pd", "Pd", "Pd", "Pd", "Pd", "Pd", "Pd", "Pd", "Pd", "Pd", "Pd", "Pd", "Pd", "Pd", "Pd", "Pd", "Pd", "Pd", "Pd", "Pd", "Pd", "Pd", "Pd", "Pd", "Pd", "Pd", "Pd", "Pd", "Pd", "Pd", "Pd", "Pd", "Pd", "Pd", "Pd", "Pd", "Pd", "Pd", "Pd", "Pd", "Pd", "Pd", "Pd", "Pd", "Pd"], "cell": [[11.7243, 0.0, 0.0], [0.0, 11.7243, 0.0], [0.0, 0.0, 11.7243]], "positions": [[0.0, 0.0, 0.0], [0.0, 1.95405, 1.95405], [1.95405, 0.0, 1.95405], [1.95405, 1.95405, 0.0], [0.0, 0.0, 3.9081], [0.0, 1.95405, 5.86215], [1.95405, 0.0, 5.86215], [1.95405, 1.95405, 3.9081], [0.0, 0.0, 7.8162], [0.0, 1.95405, 9.77025], [1.95405, 0.0, 9.77025], [1.95405, 1.95405, 7.8162], [0.0, 3.9081, 0.0], [0.0, 5.86215, 1.95405], [1.95405, 3.9081, 1.95405], [1.95405, 5.86215, 0.0], [0.0, 3.9081, 3.9081], [0.0, 5.86215, 5.86215], [1.95405, 3.9081, 5.86215], [1.95405, 5.86215, 3.9081], [0.0, 3.9081, 7.8162], [0.0, 5.86215, 9.77025], [1.95405, 3.9081, 9.77025], [1.95405, 5.86215, 7.8162], [0.0, 7.8162, 0.0], [0.0, 9.77025, 1.95405], [1.95405, 7.8162, 1.95405], [1.95405, 9.77025, 0.0], [0.0, 7.8162, 3.9081], [0.0, 9.77025, 5.86215], [1.95405, 7.8162, 5.86215], [1.95405, 9.77025, 3.9081], [0.0, 7.8162, 7.8162], [0.0, 9.77025, 9.77025], [1.95405, 7.8162, 9.77025], [1.95405, 9.77025, 7.8162], [3.9081, 0.0, 0.0], [3.9081, 1.95405, 1.95405], [5.86215, 0.0, 1.95405], [5.86215, 1.95405, 0.0], [3.9081, 0.0, 3.9081], [3.9081, 1.95405, 5.86215], [5.86215, 0.0, 5.86215], [5.86215, 1.95405, 3.9081], [3.9081, 0.0, 7.8162], [3.9081, 1.95405, 9.77025], [5.86215, 0.0, 9.77025], [5.86215, 1.95405, 7.8162], [3.9081, 3.9081, 0.0], [3.9081, 5.86215, 1.95405], [5.86215, 3.9081, 1.95405], [5.86215, 5.86215, 0.0], [3.9081, 3.9081, 3.9081], [3.9081, 5.86215, 5.86215], [5.86215, 3.9081, 5.86215], [5.86215, 5.86215, 3.9081], [3.9081, 3.9081, 7.8162], [3.9081, 5.86215, 9.77025], [5.86215, 3.9081, 9.77025], [5.86215, 5.86215, 7.8162], [3.9081, 7.8162, 0.0], [3.9081, 9.77025, 1.95405], [5.86215, 7.8162, 1.95405], [5.86215, 9.77025, 0.0], [3.9081, 7.8162, 3.9081], [3.9081, 9.77025, 5.86215], [5.86215, 7.8162, 5.86215], [5.86215, 9.77025, 3.9081], [3.9081, 7.8162, 7.8162], [3.9081, 9.77025, 9.77025], [5.86215, 7.8162, 9.77025], [5.86215, 9.77025, 7.8162], [7.8162, 0.0, 0.0], [7.8162, 1.95405, 1.95405], [9.77025, 0.0, 1.95405], [9.77025, 1.95405, 0.0], [7.8162, 0.0, 3.9081], [7.8162, 1.95405, 5.86215], [9.77025, 0.0, 5.86215], [9.77025, 1.95405, 3.9081], [7.8162, 0.0, 7.8162], [7.8162, 1.95405, 9.77025], [9.77025, 0.0, 9.77025], [9.77025, 1.95405, 7.8162], [7.8162, 3.9081, 0.0], [7.8162, 5.86215, 1.95405], [9.77025, 3.9081, 1.95405], [9.77025, 5.86215, 0.0], [7.8162, 3.9081, 3.9081], [7.8162, 5.86215, 5.86215], [9.77025, 3.9081, 5.86215], [9.77025, 5.86215, 3.9081], [7.8162, 3.9081, 7.8162], [7.8162, 5.86215, 9.77025], [9.77025, 3.9081, 9.77025], [9.77025, 5.86215, 7.8162], [7.8162, 7.8162, 0.0], [7.8162, 9.77025, 1.95405], [9.77025, 7.8162, 1.95405], [9.77025, 9.77025, 0.0], [7.8162, 7.8162, 3.9081], [7.8162, 9.77025, 5.86215], [9.77025, 7.8162, 5.86215], [9.77025, 9.77025, 3.9081], [7.8162, 7.8162, 7.8162], [7.8162, 9.77025, 9.77025], [9.77025, 7.8162, 9.77025], [9.77025, 9.77025, 7.8162]]}, "relaxed_by_dft_angstrom": {"symbols": ["Pd", "Pd", "Pd", "Pd", "Pd", "Pd", "Pd", "Pd", "Pd", "Pd", "Pd", "Pd", "Pd", "Pd", "Pd", "Pd", "Pd", "Pd", "Pd", "Pd", "Pd", "Pd", "Pd", "Pd", "Pd", "Pd", "Pd", "Pd", "Pd", "Pd", "Pd", "Pd", "Pd", "Pd", "Pd", "Pd", "Pd", "Pd", "Pd", "Pd", "Pd", "Pd", "Pd", "Pd", "Pd", "Pd", "Pd", "Pd", "Pd", "Pd", "Pd", "Pd", "Pd", "Pd", "Pd", "Pd", "Pd", "Pd", "Pd", "Pd", "Pd", "Pd", "Pd", "Pd", "Pd", "Pd", "Pd", "Pd", "Pd", "Pd", "Pd", "Pd", "Pd", "Pd", "Pd", "Pd", "Pd", "Pd", "Pd", "Pd", "Pd", "Pd", "Pd", "Pd", "Pd", "Pd", "Pd", "Pd", "Pd", "Pd", "Pd", "Pd", "Pd", "Pd", "Pd", "Pd", "Pd", "Pd", "Pd", "Pd", "Pd", "Pd", "Pd", "Pd", "Pd", "Pd", "Pd", "Pd"], "cell": [[11.7243, 0.0, 0.0], [0.0, 11.7243, 0.0], [0.0, 0.0, 11.7243]], "positions": [[0.0, 0.0, 0.0], [0.0, 1.95405, 1.95405], [1.95405, 0.0, 1.95405], [1.95405, 1.95405, 0.0], [0.0, 0.0, 3.9081], [0.0, 1.95405, 5.86215], [1.95405, 0.0, 5.86215], [1.95405, 1.95405, 3.9081], [0.0, 0.0, 7.8162], [0.0, 1.95405, 9.77025], [1.95405, 0.0, 9.77025], [1.95405, 1.95405, 7.8162], [0.0, 3.9081, 0.0], [0.0, 5.86215, 1.95405], [1.95405, 3.9081, 1.95405], [1.95405, 5.86215, 0.0], [0.0, 3.9081, 3.9081], [0.0, 5.86215, 5.86215], [1.95405, 3.9081, 5.86215], [1.95405, 5.86215, 3.9081], [0.0, 3.9081, 7.8162], [0.0, 5.86215, 9.77025], [1.95405, 3.9081, 9.77025], [1.95405, 5.86215, 7.8162], [0.0, 7.8162, 0.0], [0.0, 9.77025, 1.95405], [1.95405, 7.8162, 1.95405], [1.95405, 9.77025, 0.0], [0.0, 7.8162, 3.9081], [0.0, 9.77025, 5.86215], [1.95405, 7.8162, 5.86215], [1.95405, 9.77025, 3.9081], [0.0, 7.8162, 7.8162], [0.0, 9.77025, 9.77025], [1.95405, 7.8162, 9.77025], [1.95405, 9.77025, 7.8162], [3.9081, 0.0, 0.0], [3.9081, 1.95405, 1.95405], [5.86215, 0.0, 1.95405], [5.86215, 1.95405, 0.0], [3.9081, 0.0, 3.9081], [3.9081, 1.95405, 5.86215], [5.86215, 0.0, 5.86215], [5.86215, 1.95405, 3.9081], [3.9081, 0.0, 7.8162], [3.9081, 1.95405, 9.77025], [5.86215, 0.0, 9.77025], [5.86215, 1.95405, 7.8162], [3.9081, 3.9081, 0.0], [3.9081, 5.86215, 1.95405], [5.86215, 3.9081, 1.95405], [5.86215, 5.86215, 0.0], [3.9081, 3.9081, 3.9081], [3.9081, 5.86215, 5.86215], [5.86215, 3.9081, 5.86215], [5.86215, 5.86215, 3.9081], [3.9081, 3.9081, 7.8162], [3.9081, 5.86215, 9.77025], [5.86215, 3.9081, 9.77025], [5.86215, 5.86215, 7.8162], [3.9081, 7.8162, 0.0], [3.9081, 9.77025, 1.95405], [5.86215, 7.8162, 1.95405], [5.86215, 9.77025, 0.0], [3.9081, 7.8162, 3.9081], [3.9081, 9.77025, 5.86215], [5.86215, 7.8162, 5.86215], [5.86215, 9.77025, 3.9081], [3.9081, 7.8162, 7.8162], [3.9081, 9.77025, 9.77025], [5.86215, 7.8162, 9.77025], [5.86215, 9.77025, 7.8162], [7.8162, 0.0, 0.0], [7.8162, 1.95405, 1.95405], [9.77025, 0.0, 1.95405], [9.77025, 1.95405, 0.0], [7.8162, 0.0, 3.9081], [7.8162, 1.95405, 5.86215], [9.77025, 0.0, 5.86215], [9.77025, 1.95405, 3.9081], [7.8162, 0.0, 7.8162], [7.8162, 1.95405, 9.77025], [9.77025, 0.0, 9.77025], [9.77025, 1.95405, 7.8162], [7.8162, 3.9081, 0.0], [7.8162, 5.86215, 1.95405], [9.77025, 3.9081, 1.95405], [9.77025, 5.86215, 0.0], [7.8162, 3.9081, 3.9081], [7.8162, 5.86215, 5.86215], [9.77025, 3.9081, 5.86215], [9.77025, 5.86215, 3.9081], [7.8162, 3.9081, 7.8162], [7.8162, 5.86215, 9.77025], [9.77025, 3.9081, 9.77025], [9.77025, 5.86215, 7.8162], [7.8162, 7.8162, 0.0], [7.8162, 9.77025, 1.95405], [9.77025, 7.8162, 1.95405], [9.77025, 9.77025, 0.0], [7.8162, 7.8162, 3.9081], [7.8162, 9.77025, 5.86215], [9.77025, 7.8162, 5.86215], [9.77025, 9.77025, 3.9081], [7.8162, 7.8162, 7.8162], [7.8162, 9.77025, 9.77025], [9.77025, 7.8162, 9.77025], [9.77025, 9.77025, 7.8162]]}}, {"cell": "grain with one Ba", "site": "in place of one Pd, 12 neighbours at 2.88 Å and the next at 3.91", "energy_from_the_grain_eV": 0.0, "k_mesh": [6, 6, 6], "energy_eV": -753437.6194900321, "stress_GPa": [[-2.1165, -0.0, -0.0], [-0.0, -2.1165, -0.0], [-0.0, -0.0, -2.1165]], "total_site_moment_bohr_magnetons": 0.0, "start_made_by": "relaxation in the learned potential PET-OMat", "start_angstrom": {"symbols": ["Ba", "Pd", "Pd", "Pd", "Pd", "Pd", "Pd", "Pd", "Pd", "Pd", "Pd", "Pd", "Pd", "Pd", "Pd", "Pd", "Pd", "Pd", "Pd", "Pd", "Pd", "Pd", "Pd", "Pd", "Pd", "Pd", "Pd", "Pd", "Pd", "Pd", "Pd", "Pd", "Pd", "Pd", "Pd", "Pd", "Pd", "Pd", "Pd", "Pd", "Pd", "Pd", "Pd", "Pd", "Pd", "Pd", "Pd", "Pd", "Pd", "Pd", "Pd", "Pd", "Pd", "Pd", "Pd", "Pd", "Pd", "Pd", "Pd", "Pd", "Pd", "Pd", "Pd", "Pd", "Pd", "Pd", "Pd", "Pd", "Pd", "Pd", "Pd", "Pd", "Pd", "Pd", "Pd", "Pd", "Pd", "Pd", "Pd", "Pd", "Pd", "Pd", "Pd", "Pd", "Pd", "Pd", "Pd", "Pd", "Pd", "Pd", "Pd", "Pd", "Pd", "Pd", "Pd", "Pd", "Pd", "Pd", "Pd", "Pd", "Pd", "Pd", "Pd", "Pd", "Pd", "Pd", "Pd", "Pd"], "cell": [[11.7243, 0.0, 0.0], [0.0, 11.7243, 0.0], [0.0, 0.0, 11.7243]], "positions": [[0.001141, 0.002503, 0.005775], [0.001141, 2.050365, 2.053636], [2.049003, 0.002503, 2.053636], [2.049003, 2.050365, 0.005775], [0.001141, 0.002503, 3.90606], [0.001141, 1.958622, 5.867925], [1.95726, 0.002503, 5.867925], [1.97184, 1.973201, 3.940157], [0.001141, 0.002503, 7.82979], [0.001141, 2.050365, 9.682214], [2.049003, 0.002503, 9.682214], [1.97184, 1.973201, 7.795693], [0.001141, 3.902788, 0.005775], [0.001141, 5.864653, 1.961894], [1.97184, 3.936885, 1.976473], [1.95726, 5.864653, 0.005775], [0.001141, 3.95175, 3.955022], [0.001141, 5.864653, 5.867925], [1.968286, 3.919733, 5.867925], [1.968286, 5.864653, 3.923005], [0.001141, 3.95175, 7.780828], [0.001141, 5.864653, 9.773956], [1.97184, 3.936885, 9.759377], [1.968286, 5.864653, 7.812846], [0.001141, 7.826518, 0.005775], [0.001141, 9.678942, 2.053636], [1.97184, 7.792422, 1.976473], [2.049003, 9.678942, 0.005775], [0.001141, 7.777557, 3.955022], [0.001141, 9.770685, 5.867925], [1.968286, 7.809574, 5.867925], [1.97184, 9.756105, 3.940157], [0.001141, 7.777557, 7.780828], [0.001141, 9.678942, 9.682214], [1.97184, 7.792422, 9.759377], [1.97184, 9.756105, 7.795693], [3.901426, 0.002503, 0.005775], [3.935523, 1.973201, 1.976473], [5.863291, 0.002503, 1.961894], [5.863291, 1.958622, 0.005775], [3.950388, 0.002503, 3.955022], [3.918371, 1.969648, 5.867925], [5.863291, 0.002503, 5.867925], [5.863291, 1.969648, 3.923005], [3.950388, 0.002503, 7.780828], [3.935523, 1.973201, 9.759377], [5.863291, 0.002503, 9.773956], [5.863291, 1.969648, 7.812846], [3.950388, 3.95175, 0.005775], [3.918371, 5.864653, 1.97292], [5.863291, 3.919733, 1.97292], [5.863291, 5.864653, 0.005775], [3.917516, 3.918878, 3.92215], [3.917451, 5.864653, 5.867925], [5.863291, 3.918813, 5.867925], [5.863291, 5.864653, 3.922085], [3.917516, 3.918878, 7.8137], [3.918371, 5.864653, 9.76293], [5.863291, 3.919733, 9.76293], [5.863291, 5.864653, 7.813766], [3.950388, 7.777557, 0.005775], [3.935523, 9.756105, 1.976473], [5.863291, 7.809574, 1.97292], [5.863291, 9.770685, 0.005775], [3.917516, 7.810428, 3.92215], [3.918371, 9.759658, 5.867925], [5.863291, 7.810494, 5.867925], [5.863291, 9.759658, 3.923005], [3.917516, 7.810428, 7.8137], [3.935523, 9.756105, 9.759377], [5.863291, 7.809574, 9.76293], [5.863291, 9.759658, 7.812846], [7.825156, 0.002503, 0.005775], [7.79106, 1.973201, 1.976473], [9.67758, 0.002503, 2.053636], [9.67758, 2.050365, 0.005775], [7.776195, 0.002503, 3.955022], [7.808212, 1.969648, 5.867925], [9.769323, 0.002503, 5.867925], [9.754743, 1.973201, 3.940157], [7.776195, 0.002503, 7.780828], [7.79106, 1.973201, 9.759377], [9.67758, 0.002503, 9.682214], [9.754743, 1.973201, 7.795693], [7.776195, 3.95175, 0.005775], [7.808212, 5.864653, 1.97292], [9.754743, 3.936885, 1.976473], [9.769323, 5.864653, 0.005775], [7.809067, 3.918878, 3.92215], [7.809132, 5.864653, 5.867925], [9.758296, 3.919733, 5.867925], [9.758296, 5.864653, 3.923005], [7.809067, 3.918878, 7.8137], [7.808212, 5.864653, 9.76293], [9.754743, 3.936885, 9.759377], [9.758296, 5.864653, 7.812846], [7.776195, 7.777557, 0.005775], [7.79106, 9.756105, 1.976473], [9.754743, 7.792422, 1.976473], [9.67758, 9.678942, 0.005775], [7.809067, 7.810428, 3.92215], [7.808212, 9.759658, 5.867925], [9.758296, 7.809574, 5.867925], [9.754743, 9.756105, 3.940157], [7.809067, 7.810428, 7.8137], [7.79106, 9.756105, 9.759377], [9.754743, 7.792422, 9.759377], [9.754743, 9.756105, 7.795693]]}, "relaxed_by_dft_angstrom": {"symbols": ["Ba", "Pd", "Pd", "Pd", "Pd", "Pd", "Pd", "Pd", "Pd", "Pd", "Pd", "Pd", "Pd", "Pd", "Pd", "Pd", "Pd", "Pd", "Pd", "Pd", "Pd", "Pd", "Pd", "Pd", "Pd", "Pd", "Pd", "Pd", "Pd", "Pd", "Pd", "Pd", "Pd", "Pd", "Pd", "Pd", "Pd", "Pd", "Pd", "Pd", "Pd", "Pd", "Pd", "Pd", "Pd", "Pd", "Pd", "Pd", "Pd", "Pd", "Pd", "Pd", "Pd", "Pd", "Pd", "Pd", "Pd", "Pd", "Pd", "Pd", "Pd", "Pd", "Pd", "Pd", "Pd", "Pd", "Pd", "Pd", "Pd", "Pd", "Pd", "Pd", "Pd", "Pd", "Pd", "Pd", "Pd", "Pd", "Pd", "Pd", "Pd", "Pd", "Pd", "Pd", "Pd", "Pd", "Pd", "Pd", "Pd", "Pd", "Pd", "Pd", "Pd", "Pd", "Pd", "Pd", "Pd", "Pd", "Pd", "Pd", "Pd", "Pd", "Pd", "Pd", "Pd", "Pd", "Pd", "Pd"], "cell": [[11.7243, 0.0, 0.0], [0.0, 11.7243, 0.0], [0.0, 0.0, 11.7243]], "positions": [[0.001141, 0.002503, 0.005775], [0.001141, 2.037497, 2.040768], [2.036135, 0.002503, 2.040768], [2.036135, 2.037497, 0.005775], [0.001141, 0.002503, 3.914303], [0.001141, 1.961252, 5.867925], [1.95989, 0.002503, 5.867925], [1.972335, 1.973697, 3.938087], [0.001141, 0.002503, 7.821547], [0.001141, 2.037497, 9.695082], [2.036135, 0.002503, 9.695082], [1.972335, 1.973697, 7.797763], [0.001141, 3.911031, 0.005775], [0.001141, 5.864653, 1.964524], [1.972335, 3.934815, 1.976969], [1.95989, 5.864653, 0.005775], [0.001141, 3.945602, 3.948874], [0.001141, 5.864653, 5.867925], [1.966504, 3.9206, 5.867925], [1.966504, 5.864653, 3.923872], [0.001141, 3.945602, 7.786976], [0.001141, 5.864653, 9.771326], [1.972335, 3.934815, 9.758881], [1.966504, 5.864653, 7.811978], [0.001141, 7.818275, 0.005775], [0.001141, 9.69181, 2.040768], [1.972335, 7.794491, 1.976969], [2.036135, 9.69181, 0.005775], [0.001141, 7.783704, 3.948874], [0.001141, 9.768054, 5.867925], [1.966504, 7.808706, 5.867925], [1.972335, 9.755609, 3.938087], [0.001141, 7.783704, 7.786976], [0.001141, 9.69181, 9.695082], [1.972335, 7.794491, 9.758881], [1.972335, 9.755609, 7.797763], [3.909669, 0.002503, 0.005775], [3.933453, 1.973697, 1.976969], [5.863291, 0.002503, 1.964524], [5.863291, 1.961252, 0.005775], [3.94424, 0.002503, 3.948874], [3.919238, 1.967866, 5.867925], [5.863291, 0.002503, 5.867925], [5.863291, 1.967866, 3.923872], [3.94424, 0.002503, 7.786976], [3.933453, 1.973697, 9.758881], [5.863291, 0.002503, 9.771326], [5.863291, 1.967866, 7.811978], [3.94424, 3.945602, 0.005775], [3.919238, 5.864653, 1.971138], [5.863291, 3.9206, 1.971138], [5.863291, 5.864653, 0.005775], [3.918214, 3.919576, 3.922848], [3.917715, 5.864653, 5.867925], [5.863291, 3.919077, 5.867925], [5.863291, 5.864653, 3.922349], [3.918214, 3.919576, 7.813002], [3.919238, 5.864653, 9.764712], [5.863291, 3.9206, 9.764712], [5.863291, 5.864653, 7.813501], [3.94424, 7.783704, 0.005775], [3.933453, 9.755609, 1.976969], [5.863291, 7.808706, 1.971138], [5.863291, 9.768054, 0.005775], [3.918214, 7.80973, 3.922848], [3.919238, 9.76144, 5.867925], [5.863291, 7.810229, 5.867925], [5.863291, 9.76144, 3.923872], [3.918214, 7.80973, 7.813002], [3.933453, 9.755609, 9.758881], [5.863291, 7.808706, 9.764712], [5.863291, 9.76144, 7.811978], [7.816913, 0.002503, 0.005775], [7.793129, 1.973697, 1.976969], [9.690448, 0.002503, 2.040768], [9.690448, 2.037497, 0.005775], [7.782342, 0.002503, 3.948874], [7.807344, 1.967866, 5.867925], [9.766692, 0.002503, 5.867925], [9.754247, 1.973697, 3.938087], [7.782342, 0.002503, 7.786976], [7.793129, 1.973697, 9.758881], [9.690448, 0.002503, 9.695082], [9.754247, 1.973697, 7.797763], [7.782342, 3.945602, 0.005775], [7.807344, 5.864653, 1.971138], [9.754247, 3.934815, 1.976969], [9.766692, 5.864653, 0.005775], [7.808368, 3.919576, 3.922848], [7.808867, 5.864653, 5.867925], [9.760078, 3.9206, 5.867925], [9.760078, 5.864653, 3.923872], [7.808368, 3.919576, 7.813002], [7.807344, 5.864653, 9.764712], [9.754247, 3.934815, 9.758881], [9.760078, 5.864653, 7.811978], [7.782342, 7.783704, 0.005775], [7.793129, 9.755609, 1.976969], [9.754247, 7.794491, 1.976969], [9.690448, 9.69181, 0.005775], [7.808368, 7.80973, 3.922848], [7.807344, 9.76144, 5.867925], [9.760078, 7.808706, 5.867925], [9.754247, 9.755609, 3.938087], [7.808368, 7.80973, 7.813002], [7.793129, 9.755609, 9.758881], [9.754247, 7.794491, 9.758881], [9.754247, 9.755609, 7.797763]]}}, {"cell": "clean Σ5(210) tilt boundary", "k_mesh": [4, 4, 2], "energy_eV": -614736.0621304845, "stress_GPa": [[2.4553, -0.009, 0.0613], [-0.009, 2.2455, 0.0176], [0.0613, 0.0176, -0.5007]], "total_site_moment_bohr_magnetons": 0.0, "start_made_by": "relaxation in the learned potential PET-OMat", "start_angstrom": {"symbols": ["Pd", "Pd", "Pd", "Pd", "Pd", "Pd", "Pd", "Pd", "Pd", "Pd", "Pd", "Pd", "Pd", "Pd", "Pd", "Pd", "Pd", "Pd", "Pd", "Pd", "Pd", "Pd", "Pd", "Pd", "Pd", "Pd", "Pd", "Pd", "Pd", "Pd", "Pd", "Pd", "Pd", "Pd", "Pd", "Pd", "Pd", "Pd", "Pd", "Pd", "Pd", "Pd", "Pd", "Pd", "Pd", "Pd", "Pd", "Pd", "Pd", "Pd", "Pd", "Pd", "Pd", "Pd", "Pd", "Pd", "Pd", "Pd", "Pd", "Pd", "Pd", "Pd", "Pd", "Pd", "Pd", "Pd", "Pd", "Pd", "Pd", "Pd", "Pd", "Pd", "Pd", "Pd", "Pd", "Pd", "Pd", "Pd", "Pd", "Pd", "Pd", "Pd", "Pd", "Pd", "Pd", "Pd", "Pd", "Pd"], "cell": [[7.8162, 0.0, 0.0], [0.0, 8.738777, 0.0], [-1.921483, 1.092347, 19.982565]], "positions": [[0.003328, 1.117722, 15.437052], [1.962753, 2.862383, 16.657819], [0.008077, 4.580934, 17.268816], [0.009167, 1.916829, 18.228467], [1.964155, 3.718393, 19.146506], [5.872721, 1.090583, 19.993841], [1.932519, 1.739813, 0.858611], [3.887507, 3.541377, 1.77665], [3.888597, 0.877273, 2.736301], [1.933921, 2.595823, 3.347298], [1.939297, 8.709873, 4.568064], [1.952086, 2.765202, 14.203869], [3.906492, 4.481781, 13.620165], [-0.002989, 1.815455, 12.638717], [1.949822, 3.610019, 11.7161], [1.949211, 0.979267, 10.899016], [-0.005713, 2.729103, 10.002558], [1.947464, 4.47894, 9.1061], [1.946852, 1.848188, 8.289016], [3.899663, 3.642751, 7.3664], [-0.009818, 0.976425, 6.384951], [1.944588, 2.693004, 5.801248], [1.957378, 5.48711, 15.437052], [3.916803, 7.231772, 16.657819], [1.962127, 8.950322, 17.268816], [1.963217, 6.286218, 18.228467], [3.918205, 8.087782, 19.146506], [0.010571, 5.459971, 19.993841], [3.886569, 6.109202, 0.858611], [5.841557, 7.910766, 1.77665], [5.842647, 5.246661, 2.736301], [3.887971, 6.965212, 3.347298], [3.893347, 4.340485, 4.568064], [3.906136, 7.134591, 14.203869], [5.860542, 8.85117, 13.620165], [1.951061, 6.184844, 12.638717], [3.903872, 7.979407, 11.7161], [3.903261, 5.348656, 10.899016], [1.948337, 7.098492, 10.002558], [3.901514, 8.848328, 9.1061], [3.900902, 6.217576, 8.289016], [5.853713, 8.01214, 7.3664], [1.944232, 5.345814, 6.384951], [3.898638, 7.062393, 5.801248], [3.911428, 1.117722, 15.437052], [5.870853, 2.862383, 16.657819], [3.916177, 4.580934, 17.268816], [3.917267, 1.916829, 18.228467], [5.872255, 3.718393, 19.146506], [1.964621, 1.090583, 19.993841], [5.840619, 1.739813, 0.858611], [-0.020593, 3.541377, 1.77665], [-0.019503, 0.877273, 2.736301], [5.842021, 2.595823, 3.347298], [5.847397, 8.709873, 4.568064], [5.860186, 2.765202, 14.203869], [-0.001608, 4.481781, 13.620165], [3.905111, 1.815455, 12.638717], [5.857922, 3.610019, 11.7161], [5.857311, 0.979267, 10.899016], [3.902387, 2.729103, 10.002558], [5.855564, 4.47894, 9.1061], [5.854952, 1.848188, 8.289016], [-0.008437, 3.642751, 7.3664], [3.898282, 0.976425, 6.384951], [5.852688, 2.693004, 5.801248], [5.865478, 5.48711, 15.437052], [0.008703, 7.231772, 16.657819], [5.870227, 8.950322, 17.268816], [5.871317, 6.286218, 18.228467], [0.010105, 8.087782, 19.146506], [3.918671, 5.459971, 19.993841], [-0.021531, 6.109202, 0.858611], [1.933457, 7.910766, 1.77665], [1.934547, 5.246661, 2.736301], [-0.020129, 6.965212, 3.347298], [-0.014753, 4.340485, 4.568064], [-0.001964, 7.134591, 14.203869], [1.952442, 8.85117, 13.620165], [5.859161, 6.184844, 12.638717], [-0.004228, 7.979407, 11.7161], [-0.004839, 5.348656, 10.899016], [5.856437, 7.098492, 10.002558], [-0.006586, 8.848328, 9.1061], [-0.007198, 6.217576, 8.289016], [1.945613, 8.01214, 7.3664], [5.852332, 5.345814, 6.384951], [-0.009462, 7.062393, 5.801248]]}, "relaxed_by_dft_angstrom": {"symbols": ["Pd", "Pd", "Pd", "Pd", "Pd", "Pd", "Pd", "Pd", "Pd", "Pd", "Pd", "Pd", "Pd", "Pd", "Pd", "Pd", "Pd", "Pd", "Pd", "Pd", "Pd", "Pd", "Pd", "Pd", "Pd", "Pd", "Pd", "Pd", "Pd", "Pd", "Pd", "Pd", "Pd", "Pd", "Pd", "Pd", "Pd", "Pd", "Pd", "Pd", "Pd", "Pd", "Pd", "Pd", "Pd", "Pd", "Pd", "Pd", "Pd", "Pd", "Pd", "Pd", "Pd", "Pd", "Pd", "Pd", "Pd", "Pd", "Pd", "Pd", "Pd", "Pd", "Pd", "Pd", "Pd", "Pd", "Pd", "Pd", "Pd", "Pd", "Pd", "Pd", "Pd", "Pd", "Pd", "Pd", "Pd", "Pd", "Pd", "Pd", "Pd", "Pd", "Pd", "Pd", "Pd", "Pd", "Pd", "Pd"], "cell": [[7.8162, 0.0, 0.0], [0.0, 8.738777, 0.0], [-1.921483, 1.092347, 19.982565]], "positions": [[0.003328, 1.117722, 15.437052], [1.962753, 2.862383, 16.657819], [0.008077, 4.580934, 17.268816], [0.009167, 1.916829, 18.228467], [1.964155, 3.718393, 19.146506], [5.872721, 1.090583, 19.993841], [1.932519, 1.739813, 0.858611], [3.887507, 3.541377, 1.77665], [3.888597, 0.877273, 2.736301], [1.933921, 2.595823, 3.347298], [1.939297, 8.709873, 4.568064], [1.952086, 2.765202, 14.203869], [3.906492, 4.481781, 13.620165], [-0.002989, 1.815455, 12.638717], [1.949822, 3.610019, 11.7161], [1.949211, 0.979267, 10.899016], [-0.005713, 2.729103, 10.002558], [1.947464, 4.47894, 9.1061], [1.946852, 1.848188, 8.289016], [3.899663, 3.642751, 7.3664], [-0.009818, 0.976425, 6.384951], [1.944588, 2.693004, 5.801248], [1.957378, 5.48711, 15.437052], [3.916803, 7.231772, 16.657819], [1.962127, 8.950322, 17.268816], [1.963217, 6.286218, 18.228467], [3.918205, 8.087782, 19.146506], [0.010571, 5.459971, 19.993841], [3.886569, 6.109202, 0.858611], [5.841557, 7.910766, 1.77665], [5.842647, 5.246661, 2.736301], [3.887971, 6.965212, 3.347298], [3.893347, 4.340485, 4.568064], [3.906136, 7.134591, 14.203869], [5.860542, 8.85117, 13.620165], [1.951061, 6.184844, 12.638717], [3.903872, 7.979407, 11.7161], [3.903261, 5.348656, 10.899016], [1.948337, 7.098492, 10.002558], [3.901514, 8.848328, 9.1061], [3.900902, 6.217576, 8.289016], [5.853713, 8.01214, 7.3664], [1.944232, 5.345814, 6.384951], [3.898638, 7.062393, 5.801248], [3.911428, 1.117722, 15.437052], [5.870853, 2.862383, 16.657819], [3.916177, 4.580934, 17.268816], [3.917267, 1.916829, 18.228467], [5.872255, 3.718393, 19.146506], [1.964621, 1.090583, 19.993841], [5.840619, 1.739813, 0.858611], [-0.020593, 3.541377, 1.77665], [-0.019503, 0.877273, 2.736301], [5.842021, 2.595823, 3.347298], [5.847397, 8.709873, 4.568064], [5.860186, 2.765202, 14.203869], [-0.001608, 4.481781, 13.620165], [3.905111, 1.815455, 12.638717], [5.857922, 3.610019, 11.7161], [5.857311, 0.979267, 10.899016], [3.902387, 2.729103, 10.002558], [5.855564, 4.47894, 9.1061], [5.854952, 1.848188, 8.289016], [-0.008437, 3.642751, 7.3664], [3.898282, 0.976425, 6.384951], [5.852688, 2.693004, 5.801248], [5.865478, 5.48711, 15.437052], [0.008703, 7.231772, 16.657819], [5.870227, 8.950322, 17.268816], [5.871317, 6.286218, 18.228467], [0.010105, 8.087782, 19.146506], [3.918671, 5.459971, 19.993841], [-0.021531, 6.109202, 0.858611], [1.933457, 7.910766, 1.77665], [1.934547, 5.246661, 2.736301], [-0.020129, 6.965212, 3.347298], [-0.014753, 4.340485, 4.568064], [-0.001964, 7.134591, 14.203869], [1.952442, 8.85117, 13.620165], [5.859161, 6.184844, 12.638717], [-0.004228, 7.979407, 11.7161], [-0.004839, 5.348656, 10.899016], [5.856437, 7.098492, 10.002558], [-0.006586, 8.848328, 9.1061], [-0.007198, 6.217576, 8.289016], [1.945613, 8.01214, 7.3664], [5.852332, 5.345814, 6.384951], [-0.009462, 7.062393, 5.801248]]}}, {"cell": "Σ5(210) tilt boundary with one Ba", "site": "in place of one Pd, 0.1 Å from site 4, 12 neighbours at 2.98–3.03 Å and the next at 3.84", "energy_from_the_grain_eV": -1.746, "k_mesh": [4, 4, 2], "energy_eV": -613716.5974433005, "stress_GPa": [[0.3033, -0.0091, 0.0624], [-0.0091, 0.177, -0.0869], [0.0624, -0.0869, -2.8371]], "total_site_moment_bohr_magnetons": 0.0, "start_made_by": "relaxation in the learned potential PET-OMat", "start_angstrom": {"symbols": ["Pd", "Pd", "Pd", "Pd", "Pd", "Pd", "Pd", "Pd", "Pd", "Pd", "Pd", "Pd", "Pd", "Pd", "Pd", "Pd", "Pd", "Pd", "Pd", "Pd", "Pd", "Pd", "Pd", "Pd", "Pd", "Pd", "Pd", "Pd", "Pd", "Pd", "Pd", "Pd", "Pd", "Pd", "Pd", "Pd", "Pd", "Pd", "Pd", "Pd", "Pd", "Pd", "Pd", "Pd", "Pd", "Pd", "Pd", "Pd", "Pd", "Pd", "Pd", "Pd", "Pd", "Pd", "Pd", "Pd", "Pd", "Pd", "Pd", "Pd", "Pd", "Pd", "Pd", "Pd", "Pd", "Pd", "Ba", "Pd", "Pd", "Pd", "Pd", "Pd", "Pd", "Pd", "Pd", "Pd", "Pd", "Pd", "Pd", "Pd", "Pd", "Pd", "Pd", "Pd", "Pd", "Pd", "Pd", "Pd"], "cell": [[7.8162, 0.0, 0.0], [0.0, 8.738777, 0.0], [-1.921483, 1.092347, 19.982565]], "positions": [[0.002025, 1.078747, 15.442806], [1.96377, 2.826217, 16.681498], [0.05736, 4.497622, 17.479833], [0.010052, 1.831151, 18.281846], [1.964212, 3.609317, 19.256469], [5.873341, 1.011456, 20.025704], [1.914867, 1.664477, 0.906231], [3.887916, 3.481159, 1.845897], [3.88921, 0.824995, 2.763162], [1.932303, 2.535142, 3.378719], [1.94025, 8.723699, 4.574344], [1.949878, 2.829759, 14.205607], [3.85351, 4.503404, 13.409714], [-0.000304, 1.840825, 12.602867], [1.949851, 3.615058, 11.628268], [1.949489, 1.017183, 10.846143], [-0.018943, 2.779591, 9.972817], [1.947802, 4.545023, 9.055356], [1.947264, 1.922916, 8.274957], [3.9012, 3.727215, 7.358106], [-0.00972, 1.081336, 6.35239], [1.944701, 2.791459, 5.813031], [1.957061, 5.412803, 15.440889], [3.770073, 7.198462, 16.709842], [1.961391, 8.978387, 17.340738], [1.962254, 6.21677, 18.361023], [3.913488, 8.018114, 19.211148], [0.011936, 5.39874, 20.109771], [3.887188, 6.050374, 0.936474], [5.846878, 7.849556, 1.824453], [5.842904, 5.196341, 2.806591], [3.888291, 6.922136, 3.383036], [3.893596, 4.346917, 4.589801], [3.764629, 7.20133, 14.166261], [5.859886, 8.798983, 13.596304], [1.951162, 6.233327, 12.518783], [3.900031, 8.027247, 11.66401], [3.902476, 5.406058, 10.800593], [1.94871, 7.167756, 9.935443], [3.904518, 8.919986, 9.065911], [3.901346, 6.292196, 8.246786], [5.852231, 8.110052, 7.338934], [1.942093, 5.445828, 6.344438], [3.89653, 7.168277, 5.806896], [3.911897, 1.077726, 15.442701], [5.869099, 2.672471, 16.714875], [3.867681, 4.49809, 17.482633], [3.915984, 1.830481, 18.282943], [5.872922, 3.655782, 19.191091], [1.965452, 1.011142, 20.061962], [5.859855, 1.664658, 0.906562], [-0.019877, 3.481623, 1.835661], [-0.018998, 0.820379, 2.764771], [5.844631, 2.535445, 3.378391], [5.846478, 8.722642, 4.573579], [5.859647, 2.677052, 14.16718], [0.049111, 4.504429, 13.408253], [3.902268, 1.842061, 12.603519], [5.857983, 3.661013, 11.69181], [5.857589, 1.023141, 10.877106], [3.91633, 2.779619, 9.973024], [5.855804, 4.546349, 9.065019], [5.855071, 1.919408, 8.275133], [-0.010337, 3.726089, 7.357929], [3.897461, 1.0791, 6.35252], [5.850008, 2.789792, 5.812148], [5.864465, 5.43018, 15.441954], [0.151741, 7.197848, 16.709651], [5.869326, 8.791508, 17.290259], [5.871294, 6.265755, 18.362849], [0.015652, 8.018695, 19.211074], [3.918808, 5.398887, 20.110631], [-0.020428, 6.05715, 0.94715], [1.928834, 7.84978, 1.824664], [1.935539, 5.196273, 2.806454], [-0.01971, 6.915024, 3.391814], [-0.014907, 4.339511, 4.58756], [0.139019, 7.203008, 14.165727], [1.952888, 8.984007, 13.552672], [5.858191, 6.278762, 12.519801], [-0.000138, 8.026808, 11.663434], [-0.003944, 5.40601, 10.800887], [5.856645, 7.176144, 9.925767], [-0.009323, 8.919813, 9.064928], [-0.007279, 6.291933, 8.24758], [1.946526, 8.110541, 7.344837], [5.85401, 5.445632, 6.346041], [-0.009632, 7.173692, 5.811054]]}, "relaxed_by_dft_angstrom": {"symbols": ["Pd", "Pd", "Pd", "Pd", "Pd", "Pd", "Pd", "Pd", "Pd", "Pd", "Pd", "Pd", "Pd", "Pd", "Pd", "Pd", "Pd", "Pd", "Pd", "Pd", "Pd", "Pd", "Pd", "Pd", "Pd", "Pd", "Pd", "Pd", "Pd", "Pd", "Pd", "Pd", "Pd", "Pd", "Pd", "Pd", "Pd", "Pd", "Pd", "Pd", "Pd", "Pd", "Pd", "Pd", "Pd", "Pd", "Pd", "Pd", "Pd", "Pd", "Pd", "Pd", "Pd", "Pd", "Pd", "Pd", "Pd", "Pd", "Pd", "Pd", "Pd", "Pd", "Pd", "Pd", "Pd", "Pd", "Ba", "Pd", "Pd", "Pd", "Pd", "Pd", "Pd", "Pd", "Pd", "Pd", "Pd", "Pd", "Pd", "Pd", "Pd", "Pd", "Pd", "Pd", "Pd", "Pd", "Pd", "Pd"], "cell": [[7.8162, 0.0, 0.0], [0.0, 8.738777, 0.0], [-1.921483, 1.092347, 19.982565]], "positions": [[0.003999, 1.089596, 15.44311], [1.962858, 2.826026, 16.679731], [0.054374, 4.502919, 17.460737], [0.011893, 1.832445, 18.279168], [1.963653, 3.61374, 19.250012], [5.872708, 1.008013, 20.021006], [1.915495, 1.662747, 0.901807], [3.887555, 3.477178, 1.845454], [3.889577, 0.819615, 2.769193], [1.929532, 2.530368, 3.376955], [1.940612, 8.720625, 4.570195], [1.950653, 2.823325, 14.202897], [3.857119, 4.503817, 13.43105], [0.000113, 1.834027, 12.607525], [1.949381, 3.614851, 11.634084], [1.948903, 1.009192, 10.855216], [-0.018, 2.780361, 9.980562], [1.947336, 4.553266, 9.055867], [1.947404, 1.933001, 8.280963], [3.903071, 3.734373, 7.363855], [-0.007644, 1.079785, 6.34172], [1.945929, 2.795167, 5.817195], [1.956649, 5.40253, 15.436898], [3.776855, 7.202725, 16.70215], [1.961128, 8.974765, 17.32832], [1.963039, 6.215399, 18.353211], [3.914025, 8.014805, 19.206007], [0.012655, 5.395907, 20.102246], [3.88692, 6.047263, 0.931649], [5.845838, 7.847095, 1.820547], [5.841914, 5.192482, 2.811395], [3.88837, 6.917047, 3.380751], [3.894166, 4.343051, 4.587982], [3.774585, 7.200616, 14.165155], [5.859344, 8.806645, 13.604316], [1.95038, 6.226522, 12.525267], [3.900624, 8.018453, 11.662294], [3.901501, 5.397457, 10.810343], [1.948126, 7.167474, 9.942127], [3.904343, 8.931056, 9.066463], [3.90142, 6.303596, 8.25378], [5.853113, 8.117427, 7.34467], [1.943239, 5.446988, 6.339885], [3.897698, 7.167579, 5.810897], [3.909206, 1.089726, 15.443498], [5.87074, 2.68501, 16.708019], [3.870598, 4.502628, 17.462204], [3.914075, 1.831592, 18.279171], [5.87247, 3.656801, 19.190341], [1.964667, 1.009666, 20.057754], [5.857642, 1.663124, 0.901386], [-0.020135, 3.481669, 1.833138], [-0.019263, 0.81491, 2.76452], [5.846576, 2.530774, 3.375909], [5.848138, 8.718879, 4.571818], [5.859016, 2.691569, 14.172132], [0.044657, 4.503506, 13.429862], [3.900618, 1.835184, 12.60742], [5.857442, 3.654515, 11.688813], [5.856944, 1.012949, 10.885731], [3.914473, 2.780343, 9.980772], [5.855502, 4.557797, 9.065799], [5.855069, 1.929658, 8.282698], [-0.011176, 3.733345, 7.363477], [3.897269, 1.078822, 6.340229], [5.852697, 2.790916, 5.815619], [5.864649, 5.434683, 15.443585], [0.147374, 7.201486, 16.701729], [5.870339, 8.801395, 17.289186], [5.871834, 6.260075, 18.349201], [0.014488, 8.015131, 19.205528], [3.917097, 5.396362, 20.102592], [-0.021192, 6.050713, 0.937871], [1.929951, 7.846731, 1.819811], [1.936938, 5.192461, 2.810511], [-0.019607, 6.911333, 3.38468], [-0.013371, 4.34146, 4.587266], [0.128213, 7.20165, 14.164695], [1.952243, 8.974477, 13.574376], [5.857568, 6.269704, 12.530122], [-0.002161, 8.018071, 11.661746], [-0.004353, 5.397538, 10.810595], [5.856123, 7.173011, 9.934211], [-0.009469, 8.93117, 9.066014], [-0.007371, 6.303453, 8.254021], [1.946616, 8.118267, 7.349317], [5.854366, 5.446439, 6.335187], [-0.007612, 7.17253, 5.812283]]}}, {"cell": "Σ5(210) tilt boundary with one Ba", "site": "in place of one Pd, 0.6 Å from site 3, 15 neighbours at 2.86–3.38 Å and the next at 3.93", "energy_from_the_grain_eV": -1.688, "k_mesh": [4, 4, 2], "energy_eV": -613716.6166238949, "stress_GPa": [[0.1564, -0.0021, 0.0703], [-0.0021, -0.3997, -0.0429], [0.0703, -0.0429, -1.9066]], "total_site_moment_bohr_magnetons": 0.0, "start_made_by": "relaxation in the learned potential PET-OMat", "start_angstrom": {"symbols": ["Pd", "Pd", "Pd", "Pd", "Pd", "Pd", "Pd", "Pd", "Pd", "Pd", "Pd", "Pd", "Ba", "Pd", "Pd", "Pd", "Pd", "Pd", "Pd", "Pd", "Pd", "Pd", "Pd", "Pd", "Pd", "Pd", "Pd", "Pd", "Pd", "Pd", "Pd", "Pd", "Pd", "Pd", "Pd", "Pd", "Pd", "Pd", "Pd", "Pd", "Pd", "Pd", "Pd", "Pd", "Pd", "Pd", "Pd", "Pd", "Pd", "Pd", "Pd", "Pd", "Pd", "Pd", "Pd", "Pd", "Pd", "Pd", "Pd", "Pd", "Pd", "Pd", "Pd", "Pd", "Pd", "Pd", "Pd", "Pd", "Pd", "Pd", "Pd", "Pd", "Pd", "Pd", "Pd", "Pd", "Pd", "Pd", "Pd", "Pd", "Pd", "Pd", "Pd", "Pd", "Pd", "Pd", "Pd", "Pd"], "cell": [[7.8162, 0.0, 0.0], [0.0, 8.738777, 0.0], [-1.921483, 1.092347, 19.982565]], "positions": [[0.001957, 1.049459, 15.590517], [1.936136, 3.087717, 16.589633], [0.007156, 4.778417, 17.370986], [0.007852, 2.117511, 18.236292], [1.963112, 3.912077, 19.138434], [5.86461, 1.308249, 20.023905], [1.932182, 1.941145, 0.847133], [3.88675, 3.751481, 1.772944], [3.887871, 1.095384, 2.775945], [1.932443, 2.808355, 3.314927], [1.934778, 8.724937, 4.578499], [1.71811, 2.37503, 14.171839], [3.908122, 4.242861, 14.159919], [-0.002312, 1.60098, 12.412966], [1.925469, 3.420995, 11.715707], [1.976669, 0.787577, 10.786272], [-0.005146, 2.550256, 9.895445], [1.956093, 4.285488, 9.095633], [1.963389, 1.679717, 8.21973], [3.900326, 3.469504, 7.332338], [-0.010111, 0.820402, 6.366474], [1.947119, 2.545427, 5.751355], [1.856268, 5.798492, 15.625914], [3.915527, 7.405522, 16.704795], [1.994949, 9.163535, 17.338103], [1.966019, 6.517264, 18.330209], [3.917299, 8.319384, 19.196033], [0.010449, 5.673816, 20.048597], [3.889415, 6.332299, 0.910075], [5.841889, 8.136081, 1.808429], [5.840574, 5.467244, 2.80042], [3.886918, 7.188801, 3.369073], [3.891834, 4.348637, 4.566952], [3.905547, 7.196059, 14.224892], [5.897759, 8.647879, 13.444284], [1.920137, 6.038544, 12.629511], [3.904812, 7.740095, 11.650138], [3.904474, 5.13284, 10.907744], [1.954334, 6.886116, 9.965569], [3.902603, 8.661729, 9.043535], [3.901901, 6.028086, 8.270517], [5.854619, 7.835071, 7.340558], [1.946096, 5.180102, 6.397485], [3.899648, 6.891011, 5.797165], [3.910122, 1.134464, 15.417825], [5.893844, 3.088608, 16.589817], [3.91478, 4.794918, 17.37037], [3.915785, 2.152636, 18.189899], [5.871454, 3.912063, 19.138477], [1.972079, 1.308172, 20.024337], [5.840108, 1.941561, 0.844555], [-0.020913, 3.752441, 1.772798], [-0.020251, 1.093778, 2.774275], [5.842621, 2.807002, 3.314399], [5.850077, 8.723482, 4.57914], [6.095408, 2.37291, 14.172784], [-0.001842, 4.37421, 13.766205], [3.905725, 1.583809, 12.593258], [5.884281, 3.420496, 11.716096], [5.832157, 0.787437, 10.786179], [3.903586, 2.559768, 9.987457], [5.848734, 4.285531, 9.09535], [5.839696, 1.679602, 8.219052], [-0.008021, 3.476439, 7.31981], [3.898149, 0.816188, 6.355552], [5.851521, 2.545686, 5.750635], [5.966125, 5.795721, 15.627616], [0.005687, 7.440168, 16.745743], [5.83425, 9.163882, 17.338919], [5.866214, 6.516979, 18.330869], [0.009621, 8.3163, 19.21008], [3.918326, 5.675165, 20.057301], [-0.024779, 6.332231, 0.910122], [1.932382, 8.136839, 1.805658], [1.935651, 5.467147, 2.793251], [-0.019358, 7.183816, 3.371317], [-0.014718, 4.353082, 4.56611], [-0.000889, 7.085078, 14.221317], [1.914256, 8.648994, 13.444716], [5.891861, 6.038779, 12.630065], [-0.003262, 7.770947, 11.613879], [-0.003688, 5.129494, 10.903849], [5.852661, 6.885913, 9.965826], [-0.005376, 8.667694, 9.042997], [-0.006534, 6.024766, 8.284546], [1.946477, 7.835411, 7.340354], [5.850935, 5.180058, 6.39605], [-0.008234, 6.891639, 5.80373]]}, "relaxed_by_dft_angstrom": {"symbols": ["Pd", "Pd", "Pd", "Pd", "Pd", "Pd", "Pd", "Pd", "Pd", "Pd", "Pd", "Pd", "Ba", "Pd", "Pd", "Pd", "Pd", "Pd", "Pd", "Pd", "Pd", "Pd", "Pd", "Pd", "Pd", "Pd", "Pd", "Pd", "Pd", "Pd", "Pd", "Pd", "Pd", "Pd", "Pd", "Pd", "Pd", "Pd", "Pd", "Pd", "Pd", "Pd", "Pd", "Pd", "Pd", "Pd", "Pd", "Pd", "Pd", "Pd", "Pd", "Pd", "Pd", "Pd", "Pd", "Pd", "Pd", "Pd", "Pd", "Pd", "Pd", "Pd", "Pd", "Pd", "Pd", "Pd", "Pd", "Pd", "Pd", "Pd", "Pd", "Pd", "Pd", "Pd", "Pd", "Pd", "Pd", "Pd", "Pd", "Pd", "Pd", "Pd", "Pd", "Pd", "Pd", "Pd", "Pd", "Pd"], "cell": [[7.8162, 0.0, 0.0], [0.0, 8.738777, 0.0], [-1.921483, 1.092347, 19.982565]], "positions": [[0.00278, 1.055212, 15.575735], [1.947409, 3.0908, 16.599244], [0.006693, 4.775462, 17.373529], [0.007268, 2.11492, 18.231456], [1.960001, 3.912908, 19.145333], [5.861183, 1.310332, 20.017775], [1.930813, 1.943278, 0.846795], [3.885977, 3.759704, 1.774116], [3.890015, 1.099845, 2.783353], [1.933152, 2.810966, 3.316554], [1.936333, 8.718876, 4.577189], [1.725384, 2.393829, 14.177062], [3.908884, 4.246736, 14.172649], [-0.002055, 1.60386, 12.423465], [1.927595, 3.419127, 11.713155], [1.971577, 0.782851, 10.793598], [-0.005266, 2.550401, 9.899711], [1.956632, 4.289642, 9.092291], [1.963964, 1.681946, 8.225854], [3.901249, 3.467517, 7.334359], [-0.008889, 0.814382, 6.356516], [1.948566, 2.535419, 5.75861], [1.859406, 5.778609, 15.618611], [3.914797, 7.40223, 16.696299], [1.990454, 9.159826, 17.322333], [1.96394, 6.514805, 18.324869], [3.916514, 8.315489, 19.186162], [0.0093, 5.680994, 20.048623], [3.891008, 6.338053, 0.906359], [5.842695, 8.140757, 1.80292], [5.84086, 5.471677, 2.810663], [3.886919, 7.193107, 3.363942], [3.89175, 4.345046, 4.568959], [3.906033, 7.173533, 14.211349], [5.89306, 8.655342, 13.457195], [1.92164, 6.030529, 12.628437], [3.904129, 7.746558, 11.647076], [3.904046, 5.127987, 10.913289], [1.954374, 6.884903, 9.968449], [3.902666, 8.665203, 9.044563], [3.90238, 6.026008, 8.274186], [5.851638, 7.836348, 7.340361], [1.946942, 5.175067, 6.387895], [3.900241, 6.884204, 5.797254], [3.909909, 1.128655, 15.411058], [5.882332, 3.090926, 16.599269], [3.91481, 4.795749, 17.382748], [3.915233, 2.14462, 18.189206], [5.873145, 3.913149, 19.145088], [1.973552, 1.310597, 20.019355], [5.839732, 1.946638, 0.84396], [-0.02024, 3.761109, 1.774818], [-0.02179, 1.098702, 2.782183], [5.842532, 2.814301, 3.317453], [5.850596, 8.714463, 4.579096], [6.09003, 2.391254, 14.177756], [-0.001991, 4.380167, 13.775976], [3.905615, 1.60377, 12.587792], [5.881429, 3.418639, 11.71379], [5.836396, 0.782909, 10.794121], [3.903469, 2.556032, 9.986909], [5.848262, 4.289804, 9.09212], [5.839614, 1.681875, 8.225354], [-0.007912, 3.474995, 7.320187], [3.898694, 0.810819, 6.345423], [5.851914, 2.533389, 5.75791], [5.962448, 5.777497, 15.620333], [0.00559, 7.438683, 16.737243], [5.837268, 9.160151, 17.322186], [5.867219, 6.515293, 18.325897], [0.009107, 8.318261, 19.205836], [3.917731, 5.679559, 20.059626], [-0.027479, 6.338364, 0.907593], [1.931684, 8.141695, 1.800293], [1.935802, 5.470123, 2.801187], [-0.018545, 7.187648, 3.369551], [-0.012869, 4.349341, 4.570134], [-0.001065, 7.07934, 14.217009], [1.919245, 8.656547, 13.457415], [5.889544, 6.030894, 12.62831], [-0.003265, 7.772214, 11.617738], [-0.004173, 5.126629, 10.902487], [5.852134, 6.885311, 9.968572], [-0.005902, 8.671856, 9.038598], [-0.006462, 6.028015, 8.285759], [1.950238, 7.836795, 7.34076], [5.851807, 5.174569, 6.384868], [-0.00709, 6.887247, 5.808368]]}}, {"cell": "Σ5(210) tilt boundary with one Ba", "site": "in place of one Pd, 0.6 Å from site 5, 15 neighbours at 2.87–3.42 Å and the next at 3.93", "energy_from_the_grain_eV": -1.674, "k_mesh": [4, 4, 2], "energy_eV": -613716.6033902115, "stress_GPa": [[0.1505, -0.0086, 0.0719], [-0.0086, -0.4325, 0.3648], [0.0719, 0.3648, -1.8942]], "total_site_moment_bohr_magnetons": 0.0, "start_made_by": "relaxation in the learned potential PET-OMat", "start_angstrom": {"symbols": ["Pd", "Pd", "Pd", "Pd", "Pd", "Pd", "Pd", "Pd", "Pd", "Pd", "Pd", "Pd", "Pd", "Pd", "Pd", "Pd", "Pd", "Pd", "Pd", "Pd", "Pd", "Pd", "Pd", "Pd", "Pd", "Pd", "Pd", "Pd", "Pd", "Pd", "Pd", "Pd", "Pd", "Pd", "Pd", "Pd", "Pd", "Pd", "Pd", "Pd", "Pd", "Pd", "Pd", "Pd", "Pd", "Pd", "Pd", "Pd", "Pd", "Pd", "Pd", "Pd", "Pd", "Pd", "Pd", "Pd", "Pd", "Pd", "Pd", "Pd", "Pd", "Pd", "Pd", "Pd", "Pd", "Pd", "Pd", "Pd", "Ba", "Pd", "Pd", "Pd", "Pd", "Pd", "Pd", "Pd", "Pd", "Pd", "Pd", "Pd", "Pd", "Pd", "Pd", "Pd", "Pd", "Pd", "Pd", "Pd"], "cell": [[7.8162, 0.0, 0.0], [0.0, 8.738777, 0.0], [-1.921483, 1.092347, 19.982565]], "positions": [[0.128948, 1.372694, 15.277125], [1.960808, 2.751078, 16.66368], [0.03894, 4.319405, 17.44729], [0.032703, 1.709038, 18.261968], [1.962624, 3.446206, 19.26809], [5.872308, 0.823421, 20.005646], [1.92406, 1.481176, 0.923651], [3.886923, 3.316111, 1.849937], [3.888526, 0.654259, 2.738792], [1.940929, 2.384927, 3.402105], [1.943182, 8.647954, 4.572515], [1.9534, 3.000723, 14.127926], [3.947538, 4.70541, 13.555005], [-0.005362, 2.048268, 12.559761], [1.950552, 3.83293, 11.660334], [1.950623, 1.179973, 10.856514], [-0.008229, 2.937466, 9.96407], [1.947383, 4.677645, 9.073248], [1.946674, 2.029664, 8.278252], [3.900167, 3.831136, 7.356021], [-0.009827, 1.146662, 6.340729], [1.941386, 2.860298, 5.814997], [1.955575, 5.358954, 15.304901], [3.644688, 6.776921, 16.704399], [1.962649, 8.78767, 17.175863], [1.961547, 6.000789, 18.490211], [3.891316, 7.839655, 19.166465], [-0.016812, 5.217364, 20.124484], [3.886632, 5.888609, 0.991514], [5.846152, 7.670428, 1.809692], [5.848146, 5.044483, 2.806187], [3.888372, 6.782492, 3.434245], [3.892931, 4.282198, 4.57936], [3.896736, 7.376263, 14.270904], [5.860925, 9.079089, 13.515223], [1.951755, 6.388555, 12.645719], [3.904001, 8.170529, 11.722443], [3.913424, 5.554368, 10.883864], [1.948749, 7.287664, 10.01181], [3.901527, 9.033635, 9.095864], [3.901842, 6.397156, 8.300206], [5.858833, 8.191999, 7.380245], [1.946512, 5.522279, 6.334906], [3.89663, 7.244169, 5.846016], [3.785073, 1.373504, 15.274485], [5.869476, 2.841534, 16.669551], [3.884005, 4.317688, 17.449456], [3.891589, 1.709403, 18.262717], [5.872348, 3.425509, 19.238089], [1.964317, 0.82295, 20.01051], [5.84881, 1.481736, 0.922972], [-0.020787, 3.318279, 1.864752], [-0.019529, 0.660916, 2.767752], [5.834126, 2.384532, 3.401101], [5.843041, 8.647775, 4.572708], [5.861099, 2.950814, 14.186933], [-0.040615, 4.704691, 13.554604], [3.90937, 2.048416, 12.558616], [5.859397, 3.829323, 11.683493], [5.858297, 1.180262, 10.847745], [3.907077, 2.937496, 9.963299], [5.857161, 4.67653, 9.073925], [5.856804, 2.02793, 8.273375], [-0.009002, 3.831355, 7.356356], [3.898019, 1.152776, 6.350873], [5.852758, 2.86062, 5.813139], [5.866074, 5.482251, 15.473893], [0.274273, 6.782004, 16.706305], [5.865635, 8.616559, 16.727949], [5.870199, 5.992555, 18.296504], [0.035629, 7.840875, 19.167054], [3.945552, 5.217051, 20.124362], [-0.021923, 5.897343, 0.900274], [1.928045, 7.670141, 1.810169], [1.929479, 5.044883, 2.806509], [-0.020721, 6.773747, 3.404457], [-0.014312, 4.286478, 4.584203], [0.009377, 7.375636, 14.271727], [1.953046, 9.054468, 13.516093], [5.86084, 6.424859, 12.676846], [-0.001667, 8.17104, 11.723399], [-0.012726, 5.555427, 10.881249], [5.858217, 7.290291, 10.010885], [-0.004637, 9.035053, 9.097859], [-0.006579, 6.399122, 8.292261], [1.940597, 8.193065, 7.380979], [5.849349, 5.522893, 6.334027], [-0.010655, 7.231353, 5.823802]]}, "relaxed_by_dft_angstrom": {"symbols": ["Pd", "Pd", "Pd", "Pd", "Pd", "Pd", "Pd", "Pd", "Pd", "Pd", "Pd", "Pd", "Pd", "Pd", "Pd", "Pd", "Pd", "Pd", "Pd", "Pd", "Pd", "Pd", "Pd", "Pd", "Pd", "Pd", "Pd", "Pd", "Pd", "Pd", "Pd", "Pd", "Pd", "Pd", "Pd", "Pd", "Pd", "Pd", "Pd", "Pd", "Pd", "Pd", "Pd", "Pd", "Pd", "Pd", "Pd", "Pd", "Pd", "Pd", "Pd", "Pd", "Pd", "Pd", "Pd", "Pd", "Pd", "Pd", "Pd", "Pd", "Pd", "Pd", "Pd", "Pd", "Pd", "Pd", "Pd", "Pd", "Ba", "Pd", "Pd", "Pd", "Pd", "Pd", "Pd", "Pd", "Pd", "Pd", "Pd", "Pd", "Pd", "Pd", "Pd", "Pd", "Pd", "Pd", "Pd", "Pd"], "cell": [[7.8162, 0.0, 0.0], [0.0, 8.738777, 0.0], [-1.921483, 1.092347, 19.982565]], "positions": [[0.11981, 1.358987, 15.285129], [1.961096, 2.749304, 16.662626], [0.03477, 4.324473, 17.446231], [0.033518, 1.702791, 18.261373], [1.963194, 3.452147, 19.260709], [5.872233, 0.822497, 20.008938], [1.925296, 1.477132, 0.916581], [3.887256, 3.307686, 1.85606], [3.888598, 0.646245, 2.745812], [1.933742, 2.37461, 3.398561], [1.944, 8.642046, 4.570026], [1.953994, 2.998705, 14.132328], [3.943575, 4.698663, 13.575649], [-0.003764, 2.042878, 12.563554], [1.94944, 3.827252, 11.658205], [1.949686, 1.175941, 10.859344], [-0.011398, 2.941373, 9.9659], [1.94741, 4.691466, 9.072789], [1.946395, 2.044984, 8.284643], [3.900535, 3.840947, 7.358553], [-0.009413, 1.149798, 6.325915], [1.941663, 2.865428, 5.816729], [1.956067, 5.370622, 15.317386], [3.662657, 6.790731, 16.696939], [1.961454, 8.785955, 17.168845], [1.961748, 6.010683, 18.473221], [3.893011, 7.844234, 19.162997], [-0.009656, 5.217123, 20.120993], [3.886365, 5.883324, 0.987635], [5.844933, 7.666124, 1.812029], [5.848572, 5.038167, 2.81086], [3.888919, 6.769136, 3.435176], [3.893773, 4.268342, 4.576018], [3.902028, 7.377983, 14.258641], [5.860368, 9.074618, 13.512462], [1.951207, 6.379791, 12.648857], [3.901359, 8.165748, 11.716714], [3.915034, 5.546423, 10.893113], [1.947926, 7.288428, 10.015186], [3.900949, 9.048337, 9.091509], [3.903619, 6.410619, 8.307525], [5.858779, 8.203534, 7.38504], [1.948697, 5.526408, 6.323387], [3.897612, 7.251751, 5.849], [3.792401, 1.355692, 15.282691], [5.870428, 2.83063, 16.673073], [3.889362, 4.323346, 17.446097], [3.891091, 1.70301, 18.261099], [5.871952, 3.433119, 19.235953], [1.963947, 0.823141, 20.018111], [5.847089, 1.476798, 0.915766], [-0.020837, 3.316329, 1.856945], [-0.018946, 0.649582, 2.768797], [5.841205, 2.373063, 3.397005], [5.844858, 8.640564, 4.569516], [5.859606, 2.947613, 14.184708], [-0.037689, 4.697835, 13.576535], [3.906508, 2.042417, 12.562411], [5.859296, 3.818879, 11.685247], [5.857708, 1.172938, 10.849573], [3.909061, 2.941087, 9.9659], [5.85665, 4.690553, 9.072265], [5.856796, 2.043187, 8.277349], [-0.009015, 3.842678, 7.359461], [3.898908, 1.157542, 6.336201], [5.855649, 2.866081, 5.813319], [5.864468, 5.481456, 15.47618], [0.257474, 6.793501, 16.698011], [5.86688, 8.626168, 16.721136], [5.870484, 6.01645, 18.303379], [0.033602, 7.844766, 19.163802], [3.937828, 5.216947, 20.120411], [-0.021771, 5.893328, 0.899904], [1.929928, 7.666286, 1.812967], [1.930285, 5.039017, 2.810482], [-0.020566, 6.761893, 3.402], [-0.012791, 4.278826, 4.582453], [0.001734, 7.377072, 14.259626], [1.951647, 9.050553, 13.520613], [5.860016, 6.410955, 12.679275], [-0.000673, 8.16649, 11.718128], [-0.015283, 5.547659, 10.891277], [5.858239, 7.29278, 10.016485], [-0.005003, 9.049261, 9.093135], [-0.008319, 6.412177, 8.299883], [1.941005, 8.203812, 7.386637], [5.848695, 5.526934, 6.319165], [-0.00865, 7.236999, 5.827278]]}}, {"cell": "Σ5(210) tilt boundary with one Ba", "site": "interstitial, with the grains slid, 7 neighbours at 2.71–3.20 Å and the next at 3.37", "energy_from_the_grain_eV": -1.589, "k_mesh": [4, 4, 2], "energy_eV": -620702.0313026068, "stress_GPa": [[-2.531, -0.4429, 0.3644], [-0.4429, -2.5985, -0.3628], [0.3644, -0.3628, -3.9178]], "total_site_moment_bohr_magnetons": 0.0, "start_made_by": "relaxation in the learned potential PET-OMat", "start_angstrom": {"symbols": ["Pd", "Pd", "Pd", "Pd", "Pd", "Pd", "Pd", "Pd", "Pd", "Pd", "Pd", "Pd", "Pd", "Pd", "Pd", "Pd", "Pd", "Pd", "Pd", "Pd", "Pd", "Pd", "Pd", "Pd", "Pd", "Pd", "Pd", "Pd", "Pd", "Pd", "Pd", "Pd", "Pd", "Pd", "Pd", "Pd", "Pd", "Pd", "Pd", "Pd", "Pd", "Pd", "Pd", "Pd", "Pd", "Pd", "Pd", "Pd", "Pd", "Pd", "Pd", "Pd", "Pd", "Pd", "Pd", "Pd", "Pd", "Pd", "Pd", "Pd", "Pd", "Pd", "Pd", "Pd", "Pd", "Pd", "Pd", "Pd", "Pd", "Pd", "Pd", "Pd", "Pd", "Pd", "Pd", "Pd", "Pd", "Pd", "Pd", "Pd", "Pd", "Pd", "Pd", "Pd", "Pd", "Pd", "Pd", "Pd", "Ba"], "cell": [[7.8162, 0.0, 0.0], [0.0, 8.738777, 0.0], [-1.921483, 1.092347, 19.982565]], "positions": [[-0.052332, 0.437457, 14.947795], [-0.012958, 2.852293, 15.863962], [-0.311372, 5.051655, 17.4718], [0.016296, 2.640168, 18.491012], [1.94536, 4.33944, 19.263109], [5.797277, 1.655016, 19.987294], [1.900838, 2.340894, 0.98312], [3.882991, 4.264323, 1.991921], [3.911403, 1.426483, 2.937156], [1.928787, 3.094281, 3.374795], [1.952973, 8.622148, 4.626848], [2.038795, 2.043712, 14.255539], [3.953753, 3.880619, 13.347071], [0.035389, 1.323981, 12.484501], [1.994638, 3.066123, 11.666055], [1.98901, 0.461893, 10.800163], [0.038584, 2.228715, 9.930323], [1.982648, 4.00056, 9.057511], [1.976156, 1.383178, 8.219176], [3.929478, 3.168001, 7.378261], [0.007912, 0.570443, 6.37927], [1.968383, 2.296839, 5.743181], [2.846123, 7.704472, 16.069731], [5.534268, 7.502578, 15.853029], [1.689078, 9.793815, 17.181453], [2.00608, 6.818482, 18.450601], [3.906676, 8.647422, 18.820188], [0.043678, 6.06877, 20.224741], [3.968803, 6.712308, 0.887997], [5.855937, 8.46659, 1.75556], [5.848573, 5.796281, 3.638988], [3.895397, 7.510444, 3.247214], [3.909932, 4.096878, 4.780755], [3.968577, 6.474241, 14.051615], [5.832358, 8.329178, 13.32001], [1.981987, 5.659878, 12.506814], [3.923542, 7.452158, 11.570439], [3.933162, 4.847218, 10.762132], [1.972969, 6.618248, 9.877471], [3.928373, 8.380367, 9.011988], [3.928435, 5.781584, 8.181077], [5.877819, 7.572512, 7.278014], [1.96924, 4.939605, 6.448337], [3.921294, 6.679182, 5.638099], [4.036348, 1.285498, 15.848166], [5.469729, 3.299974, 16.901824], [4.242092, 5.614785, 17.511689], [3.640056, 2.525064, 18.380641], [5.790133, 4.354621, 19.397983], [1.95547, 1.677155, 20.142881], [5.790129, 2.324697, 0.945894], [0.005167, 4.316339, 2.001628], [-0.044949, 1.419548, 2.847002], [5.868189, 3.12903, 3.342557], [5.861156, 8.624871, 4.616295], [5.824486, 2.223057, 14.215461], [0.078159, 3.928211, 13.385382], [3.926929, 1.281803, 12.54792], [5.90482, 3.067976, 11.62156], [5.88528, 0.469529, 10.765266], [3.929274, 2.228651, 9.94085], [5.887614, 4.008114, 9.06089], [5.884453, 1.390904, 8.209909], [0.016183, 3.169156, 7.374889], [3.924068, 0.570469, 6.374318], [5.875126, 2.30339, 5.717843], [5.985711, 4.950394, 15.056955], [0.267888, 7.441654, 16.726342], [6.233597, 9.563607, 17.321865], [6.074911, 7.076019, 18.455992], [0.144894, 8.719401, 19.214418], [3.939251, 6.097761, 20.236301], [-0.028008, 6.750379, 0.885772], [1.916558, 8.510081, 1.8108], [1.954629, 5.787347, 3.653237], [-0.011585, 7.499192, 3.268019], [-0.001894, 4.116104, 4.789738], [0.056597, 6.581051, 14.220233], [2.045122, 8.22718, 13.463635], [5.933579, 5.680195, 12.444421], [0.054006, 7.460002, 11.63316], [0.051616, 4.838571, 10.769101], [5.900267, 6.621169, 9.882728], [0.027727, 8.377429, 9.028239], [0.021703, 5.777088, 8.180602], [1.971273, 7.572443, 7.272827], [5.870597, 4.940957, 6.448659], [0.00958, 6.681051, 5.651713], [2.292255, 4.557987, 15.849464]]}, "relaxed_by_dft_angstrom": {"symbols": ["Pd", "Pd", "Pd", "Pd", "Pd", "Pd", "Pd", "Pd", "Pd", "Pd", "Pd", "Pd", "Pd", "Pd", "Pd", "Pd", "Pd", "Pd", "Pd", "Pd", "Pd", "Pd", "Pd", "Pd", "Pd", "Pd", "Pd", "Pd", "Pd", "Pd", "Pd", "Pd", "Pd", "Pd", "Pd", "Pd", "Pd", "Pd", "Pd", "Pd", "Pd", "Pd", "Pd", "Pd", "Pd", "Pd", "Pd", "Pd", "Pd", "Pd", "Pd", "Pd", "Pd", "Pd", "Pd", "Pd", "Pd", "Pd", "Pd", "Pd", "Pd", "Pd", "Pd", "Pd", "Pd", "Pd", "Pd", "Pd", "Pd", "Pd", "Pd", "Pd", "Pd", "Pd", "Pd", "Pd", "Pd", "Pd", "Pd", "Pd", "Pd", "Pd", "Pd", "Pd", "Pd", "Pd", "Pd", "Pd", "Ba"], "cell": [[7.8162, 0.0, 0.0], [0.0, 8.738777, 0.0], [-1.921483, 1.092347, 19.982565]], "positions": [[-0.032113, 0.459124, 14.962205], [0.024773, 2.877361, 15.851107], [-0.250007, 5.057423, 17.483817], [0.006903, 2.623647, 18.474178], [1.942671, 4.348438, 19.254171], [5.800566, 1.674921, 20.009385], [1.907717, 2.336147, 0.965213], [3.900046, 4.250138, 1.981672], [3.900354, 1.400358, 2.943553], [1.934824, 3.098242, 3.360939], [1.950358, 8.615453, 4.626463], [2.050019, 2.061531, 14.243037], [3.957812, 3.885041, 13.349681], [0.033532, 1.322638, 12.489237], [1.997457, 3.06485, 11.666216], [1.987664, 0.456975, 10.800954], [0.039247, 2.227186, 9.939892], [1.979598, 4.003113, 9.059328], [1.97619, 1.386246, 8.218178], [3.92485, 3.172545, 7.380303], [0.007699, 0.580293, 6.367146], [1.96779, 2.300617, 5.738827], [2.814106, 7.708447, 16.048095], [5.508896, 7.519884, 15.844779], [1.704671, 9.795633, 17.204524], [2.022454, 6.83856, 18.44013], [3.903974, 8.679759, 18.886081], [0.046793, 6.077619, 20.228118], [3.962216, 6.70949, 0.8882], [5.850541, 8.463536, 1.758779], [5.853973, 5.765575, 3.665386], [3.903762, 7.485555, 3.263273], [3.913356, 4.094322, 4.781172], [3.962541, 6.481123, 14.051569], [5.840713, 8.335402, 13.330337], [1.980334, 5.666744, 12.508277], [3.924181, 7.451404, 11.568429], [3.928231, 4.845375, 10.76347], [1.970611, 6.618264, 9.875995], [3.925979, 8.385565, 9.005922], [3.926311, 5.783194, 8.190547], [5.880527, 7.580879, 7.281198], [1.967903, 4.942873, 6.449649], [3.924807, 6.678614, 5.660579], [4.027779, 1.288695, 15.826869], [5.511212, 3.282694, 16.893593], [4.210018, 5.567703, 17.459876], [3.648964, 2.547211, 18.359584], [5.803254, 4.363791, 19.379962], [1.956782, 1.676459, 20.128794], [5.789974, 2.327449, 0.929559], [-0.003576, 4.308787, 1.991848], [-0.025613, 1.396676, 2.848847], [5.870919, 3.095573, 3.340545], [5.866725, 8.632981, 4.613759], [5.837272, 2.227134, 14.220245], [0.069117, 3.940674, 13.37592], [3.936177, 1.280034, 12.545446], [5.900105, 3.066445, 11.619478], [5.886783, 0.463027, 10.765912], [3.927209, 2.227295, 9.942882], [5.886612, 4.00634, 9.060919], [5.882304, 1.390418, 8.213523], [0.018602, 3.171502, 7.381471], [3.923128, 0.578278, 6.357703], [5.873761, 2.310897, 5.730996], [5.972491, 4.959147, 15.06314], [0.239327, 7.474388, 16.754175], [6.184154, 9.546242, 17.35343], [6.027858, 7.036802, 18.447304], [0.12028, 8.70904, 19.214889], [3.941361, 6.102347, 20.221851], [-0.027592, 6.753168, 0.874053], [1.93042, 8.493892, 1.813006], [1.954506, 5.76933, 3.662316], [-0.014075, 7.480566, 3.264239], [-0.002132, 4.104733, 4.790869], [0.055657, 6.592048, 14.235376], [2.043697, 8.244178, 13.456397], [5.929913, 5.684136, 12.44712], [0.051541, 7.45236, 11.634919], [0.048818, 4.835379, 10.769243], [5.89915, 6.619302, 9.883433], [0.02787, 8.38369, 9.025037], [0.022324, 5.77807, 8.186681], [1.967753, 7.580517, 7.273939], [5.873361, 4.944082, 6.460001], [0.00857, 6.680541, 5.660328], [2.298906, 4.556209, 15.831697]]}}, {"cell": "clean Σ9(221) tilt boundary", "k_mesh": [4, 4, 2], "energy_eV": -670623.1949823946, "stress_GPa": [[1.4037, -0.0, 0.0], [-0.0, 0.1951, 0.0384], [0.0, 0.0384, -0.5038]], "total_site_moment_bohr_magnetons": 0.0, "start_made_by": "relaxation in the learned potential PET-OMat", "start_angstrom": {"symbols": ["Pd", "Pd", "Pd", "Pd", "Pd", "Pd", "Pd", "Pd", "Pd", "Pd", "Pd", "Pd", "Pd", "Pd", "Pd", "Pd", "Pd", "Pd", "Pd", "Pd", "Pd", "Pd", "Pd", "Pd", "Pd", "Pd", "Pd", "Pd", "Pd", "Pd", "Pd", "Pd", "Pd", "Pd", "Pd", "Pd", "Pd", "Pd", "Pd", "Pd", "Pd", "Pd", "Pd", "Pd", "Pd", "Pd", "Pd", "Pd", "Pd", "Pd", "Pd", "Pd", "Pd", "Pd", "Pd", "Pd", "Pd", "Pd", "Pd", "Pd", "Pd", "Pd", "Pd", "Pd", "Pd", "Pd", "Pd", "Pd", "Pd", "Pd", "Pd", "Pd", "Pd", "Pd", "Pd", "Pd", "Pd", "Pd", "Pd", "Pd", "Pd", "Pd", "Pd", "Pd", "Pd", "Pd", "Pd", "Pd", "Pd", "Pd", "Pd", "Pd", "Pd", "Pd", "Pd", "Pd"], "cell": [[8.290332, -0.0, -0.0], [0.0, 8.290332, -0.0], [-0.0, -0.829033, 21.45435]], "positions": [[0.69527, 4.89909, 16.166344], [2.076992, 0.810396, 17.327598], [0.69527, 3.049759, 17.936848], [2.076992, 5.432188, 18.452861], [0.69527, -0.615009, 19.150473], [2.076992, 1.679706, 19.903802], [0.69527, 4.024888, 20.475578], [2.076992, 6.334565, 21.094363], [0.69527, 1.134048, 0.386601], [2.076992, 3.443725, 1.005386], [0.69527, 5.788907, 1.577162], [2.076992, 8.083622, 2.330491], [0.69527, 2.036425, 3.028103], [2.076992, 4.418855, 3.544117], [0.69527, 6.658217, 4.153366], [2.076992, 2.569524, 5.31462], [2.076992, 7.167087, 15.620691], [0.69527, 1.235042, 15.027738], [2.076992, 3.478372, 14.340976], [0.69527, 5.801239, 13.632337], [2.076992, -0.168265, 13.031997], [0.69527, 2.124905, 12.386437], [2.076992, 4.421318, 11.703993], [0.69527, 6.730437, 11.05559], [2.076992, 0.738176, 10.425375], [0.69527, 3.047296, 9.776971], [2.076992, 5.343708, 9.094527], [0.69527, 7.636878, 8.448967], [2.076992, 1.667375, 7.848627], [0.69527, 3.990242, 7.139988], [2.076992, 6.233572, 6.453226], [0.69527, 0.301526, 5.860273], [3.458714, 4.89909, 16.166344], [4.840436, 0.810396, 17.327598], [3.458714, 3.049759, 17.936848], [4.840436, 5.432188, 18.452861], [3.458714, -0.615009, 19.150473], [4.840436, 1.679706, 19.903802], [3.458714, 4.024888, 20.475578], [4.840436, 6.334565, 21.094363], [3.458714, 1.134048, 0.386601], [4.840436, 3.443725, 1.005386], [3.458714, 5.788907, 1.577162], [4.840436, 8.083622, 2.330491], [3.458714, 2.036425, 3.028103], [4.840436, 4.418855, 3.544117], [3.458714, 6.658217, 4.153366], [4.840436, 2.569524, 5.31462], [4.840436, 7.167087, 15.620691], [3.458714, 1.235042, 15.027738], [4.840436, 3.478372, 14.340976], [3.458714, 5.801239, 13.632337], [4.840436, -0.168265, 13.031997], [3.458714, 2.124905, 12.386437], [4.840436, 4.421318, 11.703993], [3.458714, 6.730437, 11.05559], [4.840436, 0.738176, 10.425375], [3.458714, 3.047296, 9.776971], [4.840436, 5.343708, 9.094527], [3.458714, 7.636878, 8.448967], [4.840436, 1.667375, 7.848627], [3.458714, 3.990242, 7.139988], [4.840436, 6.233572, 6.453226], [3.458714, 0.301526, 5.860273], [6.222158, 4.89909, 16.166344], [7.60388, 0.810396, 17.327598], [6.222158, 3.049759, 17.936848], [7.60388, 5.432188, 18.452861], [6.222158, -0.615009, 19.150473], [7.60388, 1.679706, 19.903802], [6.222158, 4.024888, 20.475578], [7.60388, 6.334565, 21.094363], [6.222158, 1.134048, 0.386601], [7.60388, 3.443725, 1.005386], [6.222158, 5.788907, 1.577162], [7.60388, 8.083622, 2.330491], [6.222158, 2.036425, 3.028103], [7.60388, 4.418855, 3.544117], [6.222158, 6.658217, 4.153366], [7.60388, 2.569524, 5.31462], [7.60388, 7.167087, 15.620691], [6.222158, 1.235042, 15.027738], [7.60388, 3.478372, 14.340976], [6.222158, 5.801239, 13.632337], [7.60388, -0.168265, 13.031997], [6.222158, 2.124905, 12.386437], [7.60388, 4.421318, 11.703993], [6.222158, 6.730437, 11.05559], [7.60388, 0.738176, 10.425375], [6.222158, 3.047296, 9.776971], [7.60388, 5.343708, 9.094527], [6.222158, 7.636878, 8.448967], [7.60388, 1.667375, 7.848627], [6.222158, 3.990242, 7.139988], [7.60388, 6.233572, 6.453226], [6.222158, 0.301526, 5.860273]]}, "relaxed_by_dft_angstrom": {"symbols": ["Pd", "Pd", "Pd", "Pd", "Pd", "Pd", "Pd", "Pd", "Pd", "Pd", "Pd", "Pd", "Pd", "Pd", "Pd", "Pd", "Pd", "Pd", "Pd", "Pd", "Pd", "Pd", "Pd", "Pd", "Pd", "Pd", "Pd", "Pd", "Pd", "Pd", "Pd", "Pd", "Pd", "Pd", "Pd", "Pd", "Pd", "Pd", "Pd", "Pd", "Pd", "Pd", "Pd", "Pd", "Pd", "Pd", "Pd", "Pd", "Pd", "Pd", "Pd", "Pd", "Pd", "Pd", "Pd", "Pd", "Pd", "Pd", "Pd", "Pd", "Pd", "Pd", "Pd", "Pd", "Pd", "Pd", "Pd", "Pd", "Pd", "Pd", "Pd", "Pd", "Pd", "Pd", "Pd", "Pd", "Pd", "Pd", "Pd", "Pd", "Pd", "Pd", "Pd", "Pd", "Pd", "Pd", "Pd", "Pd", "Pd", "Pd", "Pd", "Pd", "Pd", "Pd", "Pd", "Pd"], "cell": [[8.290332, 0.0, 0.0], [0.0, 8.290332, 0.0], [0.0, -0.829033, 21.45435]], "positions": [[0.69527, 4.89909, 16.166344], [2.076992, 0.810396, 17.327598], [0.69527, 3.049759, 17.936848], [2.076992, 5.432188, 18.452861], [0.69527, -0.615009, 19.150473], [2.076992, 1.679706, 19.903802], [0.69527, 4.024888, 20.475578], [2.076992, 6.334565, 21.094363], [0.69527, 1.134048, 0.386601], [2.076992, 3.443725, 1.005386], [0.69527, 5.788907, 1.577162], [2.076992, 8.083622, 2.330491], [0.69527, 2.036425, 3.028103], [2.076992, 4.418855, 3.544117], [0.69527, 6.658217, 4.153366], [2.076992, 2.569524, 5.31462], [2.076992, 7.167087, 15.620691], [0.69527, 1.235042, 15.027738], [2.076992, 3.478372, 14.340976], [0.69527, 5.801239, 13.632337], [2.076992, -0.168265, 13.031997], [0.69527, 2.124905, 12.386437], [2.076992, 4.421318, 11.703993], [0.69527, 6.730437, 11.05559], [2.076992, 0.738176, 10.425375], [0.69527, 3.047296, 9.776971], [2.076992, 5.343708, 9.094527], [0.69527, 7.636878, 8.448967], [2.076992, 1.667375, 7.848627], [0.69527, 3.990242, 7.139988], [2.076992, 6.233572, 6.453226], [0.69527, 0.301526, 5.860273], [3.458714, 4.89909, 16.166344], [4.840436, 0.810396, 17.327598], [3.458714, 3.049759, 17.936848], [4.840436, 5.432188, 18.452861], [3.458714, -0.615009, 19.150473], [4.840436, 1.679706, 19.903802], [3.458714, 4.024888, 20.475578], [4.840436, 6.334565, 21.094363], [3.458714, 1.134048, 0.386601], [4.840436, 3.443725, 1.005386], [3.458714, 5.788907, 1.577162], [4.840436, 8.083622, 2.330491], [3.458714, 2.036425, 3.028103], [4.840436, 4.418855, 3.544117], [3.458714, 6.658217, 4.153366], [4.840436, 2.569524, 5.31462], [4.840436, 7.167087, 15.620691], [3.458714, 1.235042, 15.027738], [4.840436, 3.478372, 14.340976], [3.458714, 5.801239, 13.632337], [4.840436, -0.168265, 13.031997], [3.458714, 2.124905, 12.386437], [4.840436, 4.421318, 11.703993], [3.458714, 6.730437, 11.05559], [4.840436, 0.738176, 10.425375], [3.458714, 3.047296, 9.776971], [4.840436, 5.343708, 9.094527], [3.458714, 7.636878, 8.448967], [4.840436, 1.667375, 7.848627], [3.458714, 3.990242, 7.139988], [4.840436, 6.233572, 6.453226], [3.458714, 0.301526, 5.860273], [6.222158, 4.89909, 16.166344], [7.60388, 0.810396, 17.327598], [6.222158, 3.049759, 17.936848], [7.60388, 5.432188, 18.452861], [6.222158, -0.615009, 19.150473], [7.60388, 1.679706, 19.903802], [6.222158, 4.024888, 20.475578], [7.60388, 6.334565, 21.094363], [6.222158, 1.134048, 0.386601], [7.60388, 3.443725, 1.005386], [6.222158, 5.788907, 1.577162], [7.60388, 8.083622, 2.330491], [6.222158, 2.036425, 3.028103], [7.60388, 4.418855, 3.544117], [6.222158, 6.658217, 4.153366], [7.60388, 2.569524, 5.31462], [7.60388, 7.167087, 15.620691], [6.222158, 1.235042, 15.027738], [7.60388, 3.478372, 14.340976], [6.222158, 5.801239, 13.632337], [7.60388, -0.168265, 13.031997], [6.222158, 2.124905, 12.386437], [7.60388, 4.421318, 11.703993], [6.222158, 6.730437, 11.05559], [7.60388, 0.738176, 10.425375], [6.222158, 3.047296, 9.776971], [7.60388, 5.343708, 9.094527], [6.222158, 7.636878, 8.448967], [7.60388, 1.667375, 7.848627], [6.222158, 3.990242, 7.139988], [7.60388, 6.233572, 6.453226], [6.222158, 0.301526, 5.860273]]}}, {"cell": "Σ9(221) tilt boundary with one Ba", "site": "in place of one Pd, 0.5 Å from site 3, with like sites only 2.76 Å apart, 13 neighbours at 2.69–3.38 Å and the next at 3.64", "energy_from_the_grain_eV": -1.235, "k_mesh": [4, 4, 2], "energy_eV": -669603.2564063439, "stress_GPa": [[-0.3749, -0.0, -0.0], [-0.0, -1.6644, -0.2923], [-0.0, -0.2923, -2.4594]], "total_site_moment_bohr_magnetons": 0.0, "start_made_by": "relaxation in the learned potential PET-OMat", "start_angstrom": {"symbols": ["Pd", "Pd", "Pd", "Pd", "Pd", "Pd", "Pd", "Pd", "Pd", "Pd", "Pd", "Pd", "Pd", "Pd", "Pd", "Pd", "Pd", "Pd", "Pd", "Pd", "Pd", "Pd", "Pd", "Pd", "Pd", "Pd", "Pd", "Pd", "Pd", "Pd", "Pd", "Pd", "Pd", "Pd", "Pd", "Pd", "Pd", "Pd", "Pd", "Pd", "Pd", "Pd", "Pd", "Pd", "Pd", "Pd", "Pd", "Pd", "Pd", "Pd", "Pd", "Pd", "Pd", "Pd", "Pd", "Pd", "Pd", "Pd", "Pd", "Pd", "Pd", "Pd", "Pd", "Pd", "Pd", "Pd", "Pd", "Pd", "Pd", "Pd", "Pd", "Pd", "Pd", "Pd", "Pd", "Pd", "Pd", "Pd", "Pd", "Pd", "Ba", "Pd", "Pd", "Pd", "Pd", "Pd", "Pd", "Pd", "Pd", "Pd", "Pd", "Pd", "Pd", "Pd", "Pd", "Pd"], "cell": [[8.290332, 0.0, 0.0], [0.0, 8.290332, 0.0], [0.0, -0.829033, 21.45435]], "positions": [[0.759603, 4.584475, 16.115343], [2.056732, 0.878887, 17.30041], [0.814944, 3.171347, 18.184707], [2.076779, 5.578267, 18.358225], [0.670783, -0.508985, 19.157874], [2.096375, 1.702946, 19.974953], [0.720208, 4.094571, 20.616205], [2.077801, 6.403407, 21.076778], [0.697981, 1.184973, 0.435339], [2.08861, 3.48281, 1.055385], [0.697408, 5.849802, 1.630267], [2.077925, 8.122152, 2.34934], [0.699584, 2.070485, 3.061066], [2.08099, 4.449029, 3.575044], [0.699484, 6.688719, 4.163448], [2.079911, 2.57431, 5.319147], [2.147986, 7.094592, 15.629136], [0.725381, 1.252614, 14.96037], [2.110794, 3.424341, 14.187906], [0.704399, 5.742565, 13.624403], [2.067329, -0.22824, 13.029428], [0.693285, 2.054262, 12.31116], [2.081935, 4.380963, 11.636842], [0.696309, 6.698951, 11.046107], [2.075516, 0.687049, 10.379847], [0.694077, 3.013438, 9.742319], [2.077446, 5.32507, 9.072282], [0.69635, 7.605107, 8.422749], [2.078151, 1.644311, 7.826908], [0.696357, 3.980078, 7.133222], [2.080443, 6.216529, 6.432772], [0.697854, 0.305098, 5.858664], [3.459658, 4.760145, 16.099534], [4.862584, 0.878887, 17.30041], [3.459658, 3.090665, 18.006311], [4.842537, 5.578267, 18.358225], [3.459658, -0.529768, 19.132732], [4.822941, 1.702946, 19.974953], [3.459658, 4.103893, 20.471671], [4.841515, 6.403407, 21.076778], [3.459658, 1.16038, 0.421994], [4.830707, 3.48281, 1.055385], [3.459658, 5.836803, 1.568132], [4.841391, 8.122152, 2.34934], [3.459658, 2.06136, 3.048798], [4.838326, 4.449029, 3.575044], [3.459658, 6.680394, 4.140467], [4.839405, 2.57431, 5.319147], [4.77133, 7.094592, 15.629136], [3.459658, 1.197322, 14.992205], [4.808522, 3.424341, 14.187906], [3.459658, 5.757787, 13.586608], [4.851987, -0.22824, 13.029428], [3.459658, 2.038972, 12.300636], [4.837381, 4.380963, 11.636842], [3.459658, 6.704689, 11.02791], [4.8438, 0.687049, 10.379847], [3.459658, 3.009423, 9.73149], [4.84187, 5.32507, 9.072282], [3.459658, 7.610134, 8.414934], [4.841166, 1.644311, 7.826908], [3.459658, 3.980117, 7.129244], [4.838873, 6.216529, 6.432772], [3.459658, 0.301178, 5.842553], [6.159713, 4.584475, 16.115343], [7.604824, 1.29815, 17.31127], [6.104372, 3.171347, 18.184707], [7.604824, 5.377795, 18.617134], [6.248533, -0.508985, 19.157874], [7.604824, 1.753374, 19.996871], [6.199108, 4.094571, 20.616205], [7.604824, 6.422488, 21.143905], [6.221335, 1.184973, 0.435339], [7.604824, 3.489801, 1.093529], [6.221908, 5.849802, 1.630267], [7.604824, 8.13776, 2.373936], [6.219732, 2.070485, 3.061066], [7.604824, 4.454241, 3.611096], [6.219832, 6.688719, 4.163448], [7.604824, 2.563736, 5.328115], [7.604824, 7.091821, 16.175773], [6.193935, 1.252614, 14.96037], [7.604824, 3.432176, 14.226139], [6.214917, 5.742565, 13.624403], [7.604824, -0.226456, 13.031639], [6.226031, 2.054262, 12.31116], [7.604824, 4.389933, 11.664078], [6.223007, 6.698951, 11.046107], [7.604824, 0.688738, 10.376228], [6.225239, 3.013438, 9.742319], [7.604824, 5.323472, 9.082569], [6.222967, 7.605107, 8.422749], [7.604824, 1.644026, 7.833129], [6.22296, 3.980078, 7.133222], [7.604824, 6.215079, 6.439157], [6.221462, 0.305098, 5.858664]]}, "relaxed_by_dft_angstrom": {"symbols": ["Pd", "Pd", "Pd", "Pd", "Pd", "Pd", "Pd", "Pd", "Pd", "Pd", "Pd", "Pd", "Pd", "Pd", "Pd", "Pd", "Pd", "Pd", "Pd", "Pd", "Pd", "Pd", "Pd", "Pd", "Pd", "Pd", "Pd", "Pd", "Pd", "Pd", "Pd", "Pd", "Pd", "Pd", "Pd", "Pd", "Pd", "Pd", "Pd", "Pd", "Pd", "Pd", "Pd", "Pd", "Pd", "Pd", "Pd", "Pd", "Pd", "Pd", "Pd", "Pd", "Pd", "Pd", "Pd", "Pd", "Pd", "Pd", "Pd", "Pd", "Pd", "Pd", "Pd", "Pd", "Pd", "Pd", "Pd", "Pd", "Pd", "Pd", "Pd", "Pd", "Pd", "Pd", "Pd", "Pd", "Pd", "Pd", "Pd", "Pd", "Ba", "Pd", "Pd", "Pd", "Pd", "Pd", "Pd", "Pd", "Pd", "Pd", "Pd", "Pd", "Pd", "Pd", "Pd", "Pd"], "cell": [[8.290332, 0.0, 0.0], [0.0, 8.290332, 0.0], [0.0, -0.829033, 21.45435]], "positions": [[0.754122, 4.591615, 16.115549], [2.064118, 0.872092, 17.301025], [0.78398, 3.145923, 18.163843], [2.080502, 5.546522, 18.37277], [0.679684, -0.524076, 19.164161], [2.092122, 1.69963, 19.968191], [0.718574, 4.09272, 20.600146], [2.077918, 6.396594, 21.083217], [0.697775, 1.185531, 0.433758], [2.087602, 3.487041, 1.052006], [0.698004, 5.849366, 1.625488], [2.079737, 8.133762, 2.342964], [0.7, 2.083191, 3.064298], [2.079311, 4.459328, 3.580776], [0.701176, 6.708706, 4.154395], [2.081172, 2.5747, 5.321022], [2.137968, 7.095416, 15.637889], [0.722909, 1.248202, 14.970306], [2.111112, 3.431362, 14.18947], [0.701537, 5.750152, 13.623678], [2.068591, -0.221637, 13.030286], [0.692695, 2.064613, 12.314312], [2.082158, 4.387207, 11.637372], [0.693367, 6.697666, 11.043886], [2.075437, 0.689069, 10.391798], [0.694296, 3.012377, 9.739497], [2.076749, 5.324262, 9.067198], [0.696609, 7.604624, 8.427577], [2.078154, 1.64182, 7.831443], [0.696483, 3.980853, 7.134175], [2.079603, 6.219815, 6.425226], [0.696717, 0.310296, 5.865211], [3.459658, 4.762252, 16.103507], [4.855198, 0.872092, 17.301025], [3.459658, 3.081131, 18.007845], [4.838814, 5.546522, 18.37277], [3.459658, -0.54546, 19.122244], [4.827194, 1.69963, 19.968191], [3.459658, 4.093381, 20.474774], [4.841398, 6.396594, 21.083217], [3.459658, 1.159605, 0.408281], [4.831714, 3.487041, 1.052006], [3.459658, 5.836002, 1.569184], [4.839579, 8.133762, 2.342964], [3.459658, 2.081565, 3.043795], [4.840005, 4.459328, 3.580776], [3.459658, 6.697924, 4.13428], [4.838144, 2.5747, 5.321022], [4.781348, 7.095416, 15.637889], [3.459658, 1.200148, 14.988584], [4.808204, 3.431362, 14.18947], [3.459658, 5.765535, 13.587738], [4.850725, -0.221637, 13.030286], [3.459658, 2.050288, 12.304199], [4.837158, 4.387207, 11.637372], [3.459658, 6.701925, 11.024961], [4.843879, 0.689069, 10.391798], [3.459658, 3.009883, 9.725626], [4.842567, 5.324262, 9.067198], [3.459658, 7.608653, 8.420604], [4.841162, 1.64182, 7.831443], [3.459658, 3.981833, 7.12817], [4.839713, 6.219815, 6.425226], [3.459658, 0.304571, 5.852878], [6.165194, 4.591615, 16.115549], [7.604824, 1.200602, 17.337663], [6.135336, 3.145923, 18.163843], [7.604824, 5.3908, 18.592991], [6.239632, -0.524076, 19.164161], [7.604824, 1.750455, 20.015274], [6.200742, 4.09272, 20.600146], [7.604824, 6.41555, 21.14679], [6.221541, 1.185531, 0.433758], [7.604824, 3.495802, 1.09713], [6.221312, 5.849366, 1.625488], [7.604824, 8.147888, 2.368968], [6.219316, 2.083191, 3.064298], [7.604824, 4.46873, 3.616249], [6.21814, 6.708706, 4.154395], [7.604824, 2.570763, 5.329836], [7.604824, 7.078735, 16.144891], [6.196407, 1.248202, 14.970306], [7.604824, 3.431087, 14.227542], [6.217779, 5.750152, 13.623678], [7.604824, -0.215253, 13.034231], [6.226621, 2.064613, 12.314312], [7.604824, 4.392347, 11.668283], [6.225949, 6.697666, 11.043886], [7.604824, 0.691937, 10.387208], [6.22502, 3.012377, 9.739497], [7.604824, 5.321478, 9.078614], [6.222707, 7.604624, 8.427577], [7.604824, 1.641745, 7.837228], [6.222833, 3.980853, 7.134175], [7.604824, 6.218087, 6.429646], [6.222599, 0.310296, 5.865211]]}}, {"cell": "Σ9(221) tilt boundary with one Ba", "site": "in place of one Pd, 0.6 Å from site 2, with like sites only 2.76 Å apart, 15 neighbours at 2.68–3.64 Å and the next at 3.90", "energy_from_the_grain_eV": -1.21, "k_mesh": [4, 4, 2], "energy_eV": -669603.2332337535, "stress_GPa": [[-0.3908, -0.0, -0.0], [-0.0, -1.797, 0.5138], [-0.0, 0.5138, -2.4381]], "total_site_moment_bohr_magnetons": 0.0, "start_made_by": "relaxation in the learned potential PET-OMat", "start_angstrom": {"symbols": ["Pd", "Pd", "Pd", "Pd", "Pd", "Pd", "Pd", "Pd", "Pd", "Pd", "Pd", "Pd", "Pd", "Pd", "Pd", "Pd", "Pd", "Pd", "Pd", "Pd", "Pd", "Pd", "Pd", "Pd", "Pd", "Pd", "Pd", "Pd", "Pd", "Pd", "Pd", "Pd", "Pd", "Pd", "Pd", "Pd", "Pd", "Pd", "Pd", "Pd", "Pd", "Pd", "Pd", "Pd", "Pd", "Pd", "Pd", "Pd", "Pd", "Pd", "Pd", "Pd", "Pd", "Pd", "Pd", "Pd", "Pd", "Pd", "Pd", "Pd", "Pd", "Pd", "Pd", "Pd", "Pd", "Pd", "Pd", "Pd", "Pd", "Pd", "Pd", "Pd", "Pd", "Pd", "Pd", "Pd", "Pd", "Ba", "Pd", "Pd", "Pd", "Pd", "Pd", "Pd", "Pd", "Pd", "Pd", "Pd", "Pd", "Pd", "Pd", "Pd", "Pd", "Pd", "Pd", "Pd"], "cell": [[8.290332, 0.0, 0.0], [0.0, 8.290332, 0.0], [0.0, -0.829033, 21.45435]], "positions": [[0.696586, 4.905282, 16.1594], [2.078152, 0.878463, 17.294096], [0.697158, 3.103283, 17.93656], [2.078232, 5.494574, 18.417664], [0.693765, -0.547573, 19.101085], [2.076765, 1.757081, 19.864786], [0.696552, 4.085871, 20.468683], [2.081208, 6.401625, 21.020254], [0.693019, 1.227495, 0.30316], [2.06623, 3.528549, 1.005131], [0.705462, 5.86298, 1.569365], [2.112234, 8.161958, 2.163716], [0.724534, 2.039328, 2.95044], [2.147408, 4.510226, 3.574644], [0.764491, 7.012821, 4.089576], [2.057536, 2.479156, 5.280409], [2.078484, 7.171975, 15.64587], [0.698058, 1.215772, 15.016366], [2.078362, 3.463028, 14.35632], [0.696796, 5.779962, 13.656911], [2.08162, -0.205136, 13.043482], [0.699697, 2.093102, 12.421684], [2.078494, 4.387294, 11.724779], [0.697863, 6.664619, 11.099714], [2.087271, 0.692815, 10.47085], [0.698464, 2.99572, 9.829963], [2.079543, 5.262002, 9.071465], [0.717674, 7.548, 8.583455], [2.094854, 1.639021, 7.925663], [0.672457, 3.871307, 7.138639], [2.0776, 6.071886, 6.353521], [0.809435, 0.173581, 6.135731], [3.459658, 4.909148, 16.147234], [4.841164, 0.878463, 17.294096], [3.459658, 3.102643, 17.923897], [4.841084, 5.494574, 18.417664], [3.459658, -0.543552, 19.092079], [4.842551, 1.757081, 19.864786], [3.459658, 4.082331, 20.447611], [4.838108, 6.401625, 21.020254], [3.459658, 1.242005, 0.292946], [4.853087, 3.528549, 1.005131], [3.459658, 5.848242, 1.53291], [4.807082, 8.161958, 2.163716], [3.459658, 2.102194, 2.978365], [4.771908, 4.510226, 3.574644], [3.459658, 6.828534, 4.075952], [4.861781, 2.479156, 5.280409], [4.840832, 7.171975, 15.64587], [3.459658, 1.218066, 15.007711], [4.840954, 3.463028, 14.35632], [3.459658, 5.785759, 13.634135], [4.837696, -0.205136, 13.043482], [3.459658, 2.100126, 12.407122], [4.840822, 4.387294, 11.724779], [3.459658, 6.673757, 11.041502], [4.832045, 0.692815, 10.47085], [3.459658, 3.01563, 9.815371], [4.839773, 5.262002, 9.071465], [3.459658, 7.546522, 8.445887], [4.824462, 1.639021, 7.925663], [3.459658, 3.889356, 7.11641], [4.841716, 6.071886, 6.353521], [3.459658, 0.251707, 5.95267], [6.22273, 4.905282, 16.1594], [7.604824, 0.882858, 17.299004], [6.222159, 3.103283, 17.93656], [7.604824, 5.490408, 18.430065], [6.225551, -0.547573, 19.101085], [7.604824, 1.753442, 19.861765], [6.222764, 4.085871, 20.468683], [7.604824, 6.391763, 21.047334], [6.226297, 1.227495, 0.30316], [7.604824, 3.527213, 1.010855], [6.213854, 5.86298, 1.569365], [7.604824, 8.150497, 2.198946], [6.194782, 2.039328, 2.95044], [7.604824, 4.523306, 4.119791], [6.154826, 7.012821, 4.089576], [7.604824, 2.072364, 5.30715], [7.604824, 7.169712, 15.664279], [6.221258, 1.215772, 15.016366], [7.604824, 3.457193, 14.368345], [6.222521, 5.779962, 13.656911], [7.604824, -0.207517, 13.069023], [6.219619, 2.093102, 12.421684], [7.604824, 4.373738, 11.746429], [6.221453, 6.664619, 11.099714], [7.604824, 0.687275, 10.507452], [6.220852, 2.99572, 9.829963], [7.604824, 5.245597, 9.129376], [6.201642, 7.548, 8.583455], [7.604824, 1.59035, 7.958398], [6.246859, 3.871307, 7.138639], [7.604824, 6.254699, 6.578284], [6.109881, 0.173581, 6.135731]]}, "relaxed_by_dft_angstrom": {"symbols": ["Pd", "Pd", "Pd", "Pd", "Pd", "Pd", "Pd", "Pd", "Pd", "Pd", "Pd", "Pd", "Pd", "Pd", "Pd", "Pd", "Pd", "Pd", "Pd", "Pd", "Pd", "Pd", "Pd", "Pd", "Pd", "Pd", "Pd", "Pd", "Pd", "Pd", "Pd", "Pd", "Pd", "Pd", "Pd", "Pd", "Pd", "Pd", "Pd", "Pd", "Pd", "Pd", "Pd", "Pd", "Pd", "Pd", "Pd", "Pd", "Pd", "Pd", "Pd", "Pd", "Pd", "Pd", "Pd", "Pd", "Pd", "Pd", "Pd", "Pd", "Pd", "Pd", "Pd", "Pd", "Pd", "Pd", "Pd", "Pd", "Pd", "Pd", "Pd", "Pd", "Pd", "Pd", "Pd", "Pd", "Pd", "Ba", "Pd", "Pd", "Pd", "Pd", "Pd", "Pd", "Pd", "Pd", "Pd", "Pd", "Pd", "Pd", "Pd", "Pd", "Pd", "Pd", "Pd", "Pd"], "cell": [[8.290332, 0.0, 0.0], [0.0, 8.290332, 0.0], [0.0, -0.829033, 21.45435]], "positions": [[0.696466, 4.915488, 16.162955], [2.078959, 0.853827, 17.299528], [0.69735, 3.086856, 17.923589], [2.078314, 5.475405, 18.42279], [0.693772, -0.562134, 19.107032], [2.075806, 1.753019, 19.86597], [0.694038, 4.073092, 20.472121], [2.081485, 6.387117, 21.022727], [0.692402, 1.219372, 0.29859], [2.06746, 3.520309, 1.014838], [0.705209, 5.857063, 1.572281], [2.111925, 8.158081, 2.162525], [0.723104, 2.046216, 2.959312], [2.137913, 4.509084, 3.591802], [0.757833, 7.008267, 4.08872], [2.065892, 2.47577, 5.281788], [2.078181, 7.171919, 15.625919], [0.697097, 1.219895, 15.02528], [2.079092, 3.467325, 14.363015], [0.698058, 5.781217, 13.646689], [2.081039, -0.199098, 13.035466], [0.699292, 2.100738, 12.431525], [2.079141, 4.388779, 11.723957], [0.698196, 6.664659, 11.087629], [2.086342, 0.703385, 10.475984], [0.698374, 3.001666, 9.827959], [2.078207, 5.266708, 9.063637], [0.716743, 7.555076, 8.57615], [2.091515, 1.639357, 7.922846], [0.680434, 3.879558, 7.140765], [2.08091, 6.095479, 6.359377], [0.77971, 0.195109, 6.118171], [3.459658, 4.91751, 16.151361], [4.840357, 0.853827, 17.299528], [3.459658, 3.088189, 17.914212], [4.841002, 5.475405, 18.42279], [3.459658, -0.556986, 19.097135], [4.84351, 1.753019, 19.86597], [3.459658, 4.069543, 20.45208], [4.837831, 6.387117, 21.022727], [3.459658, 1.233899, 0.288395], [4.851856, 3.520309, 1.014838], [3.459658, 5.839923, 1.537535], [4.807391, 8.158081, 2.162525], [3.459658, 2.097853, 2.976811], [4.781403, 4.509084, 3.591802], [3.459658, 6.833353, 4.075848], [4.853425, 2.47577, 5.281788], [4.841135, 7.171919, 15.625919], [3.459658, 1.219524, 15.014268], [4.840224, 3.467325, 14.363015], [3.459658, 5.787896, 13.624687], [4.838277, -0.199098, 13.035466], [3.459658, 2.108447, 12.411996], [4.840175, 4.388779, 11.723957], [3.459658, 6.674787, 11.032866], [4.832974, 0.703385, 10.475984], [3.459658, 3.024359, 9.803091], [4.841109, 5.266708, 9.063637], [3.459658, 7.555086, 8.457244], [4.827801, 1.639357, 7.922846], [3.459658, 3.898264, 7.104593], [4.838406, 6.095479, 6.359377], [3.459658, 0.252786, 5.96233], [6.22285, 4.915488, 16.162955], [7.604824, 0.854395, 17.305672], [6.221966, 3.086856, 17.923589], [7.604824, 5.466659, 18.437734], [6.225544, -0.562134, 19.107032], [7.604824, 1.749906, 19.863815], [6.225278, 4.073092, 20.472121], [7.604824, 6.381361, 21.054937], [6.226914, 1.219372, 0.29859], [7.604824, 3.51548, 1.024945], [6.214107, 5.857063, 1.572281], [7.604824, 8.156478, 2.1996], [6.196212, 2.046216, 2.959312], [7.604824, 4.536837, 4.096073], [6.161484, 7.008267, 4.08872], [7.604824, 2.157243, 5.321345], [7.604824, 7.169871, 15.640801], [6.222219, 1.219895, 15.02528], [7.604824, 3.463706, 14.376629], [6.221258, 5.781217, 13.646689], [7.604824, -0.204436, 13.06133], [6.220024, 2.100738, 12.431525], [7.604824, 4.374826, 11.748236], [6.22112, 6.664659, 11.087629], [7.604824, 0.695487, 10.516483], [6.220942, 3.001666, 9.827959], [7.604824, 5.250988, 9.124507], [6.202573, 7.555076, 8.57615], [7.604824, 1.592684, 7.972665], [6.238882, 3.879558, 7.140765], [7.604824, 6.244379, 6.563963], [6.139606, 0.195109, 6.118171]]}}, {"cell": "Σ9(221) tilt boundary with one Ba", "site": "in place of one Pd, 0.4 Å from site 5, with like sites only 2.76 Å apart, 13 neighbours at 2.78–3.39 Å and the next at 3.98", "energy_from_the_grain_eV": -0.809, "k_mesh": [4, 4, 2], "energy_eV": -669602.796018958, "stress_GPa": [[-0.6309, -0.0, -0.0], [-0.0, -1.4355, -0.4372], [-0.0, -0.4372, -2.8317]], "total_site_moment_bohr_magnetons": 0.0, "start_made_by": "relaxation in the learned potential PET-OMat", "start_angstrom": {"symbols": ["Pd", "Pd", "Pd", "Pd", "Pd", "Pd", "Pd", "Pd", "Pd", "Pd", "Pd", "Pd", "Pd", "Pd", "Pd", "Pd", "Pd", "Pd", "Pd", "Pd", "Pd", "Pd", "Pd", "Pd", "Pd", "Pd", "Pd", "Pd", "Pd", "Pd", "Pd", "Pd", "Pd", "Pd", "Pd", "Pd", "Pd", "Pd", "Pd", "Pd", "Pd", "Pd", "Pd", "Pd", "Ba", "Pd", "Pd", "Pd", "Pd", "Pd", "Pd", "Pd", "Pd", "Pd", "Pd", "Pd", "Pd", "Pd", "Pd", "Pd", "Pd", "Pd", "Pd", "Pd", "Pd", "Pd", "Pd", "Pd", "Pd", "Pd", "Pd", "Pd", "Pd", "Pd", "Pd", "Pd", "Pd", "Pd", "Pd", "Pd", "Pd", "Pd", "Pd", "Pd", "Pd", "Pd", "Pd", "Pd", "Pd", "Pd", "Pd", "Pd", "Pd", "Pd", "Pd", "Pd"], "cell": [[8.290332, 0.0, 0.0], [0.0, 8.290332, 0.0], [0.0, -0.829033, 21.45435]], "positions": [[0.690537, 4.93227, 16.161847], [2.070324, 0.743434, 17.324219], [0.691579, 2.988099, 17.850667], [2.075755, 5.33578, 18.42368], [0.696139, -0.703293, 19.124514], [2.071684, 1.594025, 19.846727], [0.683371, 3.915456, 20.403466], [2.077058, 6.19133, 21.001363], [0.704183, 1.050176, 0.355989], [2.066073, 3.331095, 0.957691], [0.662171, 5.623417, 1.506375], [2.010808, 7.803845, 2.127505], [0.629914, 1.990249, 3.074134], [2.047392, 4.455753, 3.521258], [0.68931, 6.693753, 4.172625], [2.016937, 2.774895, 5.481751], [2.078751, 7.180302, 15.594454], [0.693624, 1.291686, 15.061372], [2.075252, 3.523594, 14.353589], [0.69583, 5.851553, 13.63525], [2.077199, -0.099105, 13.064814], [0.693917, 2.186519, 12.411114], [2.075566, 4.484341, 11.737723], [0.696995, 6.819097, 11.09346], [2.075137, 0.81627, 10.47112], [0.690496, 3.131964, 9.819671], [2.074721, 5.444914, 9.166886], [0.699562, 7.7365, 8.466054], [2.068689, 1.759657, 7.922058], [0.66763, 4.147732, 7.251176], [2.076367, 6.334094, 6.488666], [0.70663, 0.411472, 5.833362], [3.459658, 4.926245, 16.160481], [4.848991, 0.743434, 17.324219], [3.459658, 2.980859, 17.844732], [4.843561, 5.33578, 18.42368], [3.459658, -0.721574, 19.06681], [4.847632, 1.594025, 19.846727], [3.459658, 3.89, 20.406205], [4.842257, 6.19133, 21.001363], [3.459658, 0.998902, 0.257617], [4.853243, 3.331095, 0.957691], [3.459658, 5.602496, 1.511079], [4.908508, 7.803845, 2.127505], [3.459658, 1.647461, 3.259546], [4.871923, 4.455753, 3.521258], [3.459658, 6.689137, 4.175864], [4.902378, 2.774895, 5.481751], [4.840564, 7.180302, 15.594454], [3.459658, 1.292682, 15.065978], [4.844063, 3.523594, 14.353589], [3.459658, 5.846266, 13.639964], [4.842116, -0.099105, 13.064814], [3.459658, 2.185533, 12.422401], [4.843749, 4.484341, 11.737723], [3.459658, 6.807372, 11.112421], [4.844178, 0.81627, 10.47112], [3.459658, 3.1274, 9.834913], [4.844594, 5.444914, 9.166886], [3.459658, 7.708404, 8.539676], [4.850626, 1.759657, 7.922058], [3.459658, 4.11925, 7.25541], [4.842948, 6.334094, 6.488666], [3.459658, 0.369789, 6.023175], [6.228778, 4.93227, 16.161847], [7.604824, 0.73652, 17.336627], [6.227736, 2.988099, 17.850667], [7.604824, 5.355865, 18.441373], [6.223177, -0.703293, 19.124514], [7.604824, 1.594426, 19.865685], [6.235945, 3.915456, 20.403466], [7.604824, 6.245032, 21.065375], [6.215133, 1.050176, 0.355989], [7.604824, 3.32097, 0.982246], [6.257145, 5.623417, 1.506375], [7.604824, 7.990486, 2.278832], [6.289402, 1.990249, 3.074134], [7.604824, 4.436093, 3.534836], [6.230005, 6.693753, 4.172625], [7.604824, 2.708211, 5.388619], [7.604824, 7.188507, 15.588011], [6.225691, 1.291686, 15.061372], [7.604824, 3.525744, 14.347423], [6.223485, 5.851553, 13.63525], [7.604824, -0.096736, 13.051498], [6.225399, 2.186519, 12.411114], [7.604824, 4.490997, 11.731424], [6.22232, 6.819097, 11.09346], [7.604824, 0.817942, 10.441283], [6.228819, 3.131964, 9.819671], [7.604824, 5.470089, 9.165635], [6.219754, 7.7365, 8.466054], [7.604824, 1.757325, 7.867589], [6.251685, 4.147732, 7.251176], [7.604824, 6.37407, 6.483147], [6.212685, 0.411472, 5.833362]]}, "relaxed_by_dft_angstrom": {"symbols": ["Pd", "Pd", "Pd", "Pd", "Pd", "Pd", "Pd", "Pd", "Pd", "Pd", "Pd", "Pd", "Pd", "Pd", "Pd", "Pd", "Pd", "Pd", "Pd", "Pd", "Pd", "Pd", "Pd", "Pd", "Pd", "Pd", "Pd", "Pd", "Pd", "Pd", "Pd", "Pd", "Pd", "Pd", "Pd", "Pd", "Pd", "Pd", "Pd", "Pd", "Pd", "Pd", "Pd", "Pd", "Ba", "Pd", "Pd", "Pd", "Pd", "Pd", "Pd", "Pd", "Pd", "Pd", "Pd", "Pd", "Pd", "Pd", "Pd", "Pd", "Pd", "Pd", "Pd", "Pd", "Pd", "Pd", "Pd", "Pd", "Pd", "Pd", "Pd", "Pd", "Pd", "Pd", "Pd", "Pd", "Pd", "Pd", "Pd", "Pd", "Pd", "Pd", "Pd", "Pd", "Pd", "Pd", "Pd", "Pd", "Pd", "Pd", "Pd", "Pd", "Pd", "Pd", "Pd", "Pd"], "cell": [[8.290332, 0.0, 0.0], [0.0, 8.290332, 0.0], [0.0, -0.829033, 21.45435]], "positions": [[0.693177, 4.931687, 16.161932], [2.072614, 0.729301, 17.330824], [0.692607, 2.981643, 17.847281], [2.077053, 5.332468, 18.427647], [0.696242, -0.704992, 19.133027], [2.073747, 1.600521, 19.852659], [0.685476, 3.913858, 20.408326], [2.078495, 6.19475, 21.014071], [0.699539, 1.055158, 0.348294], [2.068417, 3.338376, 0.967981], [0.667462, 5.6446, 1.512328], [2.0154, 7.842517, 2.151077], [0.639882, 1.994831, 3.067751], [2.05576, 4.452273, 3.512751], [0.68754, 6.699614, 4.168756], [2.026009, 2.761807, 5.463801], [2.078364, 7.17861, 15.584634], [0.693566, 1.286728, 15.066518], [2.075315, 3.521743, 14.355708], [0.695139, 5.851222, 13.630459], [2.07736, -0.100084, 13.056378], [0.694148, 2.1892, 12.416315], [2.076468, 4.483611, 11.739349], [0.697232, 6.812433, 11.08179], [2.076408, 0.819135, 10.475143], [0.691262, 3.133288, 9.814785], [2.073754, 5.438783, 9.154789], [0.700794, 7.733984, 8.471417], [2.071262, 1.757712, 7.920244], [0.668558, 4.136973, 7.239738], [2.074988, 6.328187, 6.481495], [0.703962, 0.404619, 5.853496], [3.459658, 4.926398, 16.159502], [4.846701, 0.729301, 17.330824], [3.459658, 2.976804, 17.84489], [4.842262, 5.332468, 18.427647], [3.459658, -0.720611, 19.087877], [4.845569, 1.600521, 19.852659], [3.459658, 3.891961, 20.412876], [4.84082, 6.19475, 21.014071], [3.459658, 1.010302, 0.271761], [4.850899, 3.338376, 0.967981], [3.459658, 5.629467, 1.508953], [4.903916, 7.842517, 2.151077], [3.459658, 1.655779, 3.264365], [4.863555, 4.452273, 3.512751], [3.459658, 6.677379, 4.170049], [4.893306, 2.761807, 5.463801], [4.840952, 7.17861, 15.584634], [3.459658, 1.287585, 15.070568], [4.844, 3.521743, 14.355708], [3.459658, 5.848602, 13.634541], [4.841956, -0.100084, 13.056378], [3.459658, 2.187882, 12.427768], [4.842848, 4.483611, 11.739349], [3.459658, 6.800667, 11.097759], [4.842908, 0.819135, 10.475143], [3.459658, 3.126901, 9.829999], [4.845561, 5.438783, 9.154789], [3.459658, 7.706946, 8.532684], [4.848054, 1.757712, 7.920244], [3.459658, 4.113865, 7.249556], [4.844328, 6.328187, 6.481495], [3.459658, 0.362425, 6.008201], [6.226138, 4.931687, 16.161932], [7.604824, 0.722159, 17.339946], [6.226708, 2.981643, 17.847281], [7.604824, 5.346864, 18.441742], [6.223074, -0.704992, 19.133027], [7.604824, 1.602332, 19.868474], [6.233839, 3.913858, 20.408326], [7.604824, 6.242145, 21.069135], [6.219776, 1.055158, 0.348294], [7.604824, 3.337433, 0.989959], [6.251853, 5.6446, 1.512328], [7.604824, 8.00002, 2.276234], [6.279433, 1.994831, 3.067751], [7.604824, 4.439416, 3.534219], [6.231776, 6.699614, 4.168756], [7.604824, 2.699195, 5.383626], [7.604824, 7.183913, 15.579442], [6.225749, 1.286728, 15.066518], [7.604824, 3.523281, 14.352004], [6.224177, 5.851222, 13.630459], [7.604824, -0.098363, 13.043653], [6.225168, 2.1892, 12.416315], [7.604824, 4.489344, 11.732165], [6.222084, 6.812433, 11.08179], [7.604824, 0.823109, 10.449349], [6.228054, 3.133288, 9.814785], [7.604824, 5.463345, 9.154144], [6.218522, 7.733984, 8.471417], [7.604824, 1.754344, 7.871617], [6.250757, 4.136973, 7.239738], [7.604824, 6.36751, 6.476444], [6.215353, 0.404619, 5.853496]]}}, {"cell": "clean Σ5(100) twist boundary", "k_mesh": [4, 4, 2], "energy_eV": -698565.9906423743, "stress_GPa": [[2.1605, 0.0, -0.0], [0.0, 2.1605, -0.0], [-0.0, -0.0, -0.3227]], "total_site_moment_bohr_magnetons": 0.0, "start_made_by": "relaxation in the learned potential PET-OMat", "start_angstrom": {"symbols": ["Pd", "Pd", "Pd", "Pd", "Pd", "Pd", "Pd", "Pd", "Pd", "Pd", "Pd", "Pd", "Pd", "Pd", "Pd", "Pd", "Pd", "Pd", "Pd", "Pd", "Pd", "Pd", "Pd", "Pd", "Pd", "Pd", "Pd", "Pd", "Pd", "Pd", "Pd", "Pd", "Pd", "Pd", "Pd", "Pd", "Pd", "Pd", "Pd", "Pd", "Pd", "Pd", "Pd", "Pd", "Pd", "Pd", "Pd", "Pd", "Pd", "Pd", "Pd", "Pd", "Pd", "Pd", "Pd", "Pd", "Pd", "Pd", "Pd", "Pd", "Pd", "Pd", "Pd", "Pd", "Pd", "Pd", "Pd", "Pd", "Pd", "Pd", "Pd", "Pd", "Pd", "Pd", "Pd", "Pd", "Pd", "Pd", "Pd", "Pd", "Pd", "Pd", "Pd", "Pd", "Pd", "Pd", "Pd", "Pd", "Pd", "Pd", "Pd", "Pd", "Pd", "Pd", "Pd", "Pd", "Pd", "Pd", "Pd", "Pd"], "cell": [[8.290332, -2.763444, 0.0], [2.763444, 8.290332, 0.0], [0.0, 0.0, 20.149965]], "positions": [[8.56476, 2.975949, 16.29639], [3.108449, 2.921573, 16.29639], [2.983496, 5.668816, 16.29639], [0.290629, 0.087552, 16.29639], [8.57286, 0.150028, 16.052648], [9.954582, 4.295194, 18.255777], [4.441888, 4.322598, 18.193083], [7.218542, 1.517556, 18.193083], [1.636847, 1.545944, 18.193083], [1.650056, 4.267791, 18.193083], [0.291042, 0.158407, 0.010565], [8.57286, 0.150028, 0.010565], [8.564347, 2.905094, 0.010565], [3.037594, 2.921986, 0.010565], [3.054351, 5.668403, 0.010565], [1.636847, 1.545944, 1.978013], [1.650056, 4.267791, 1.978013], [9.954582, 4.295194, 1.915319], [4.441888, 4.322598, 1.978013], [7.218542, 1.517556, 1.978013], [3.108449, 2.921573, 3.874706], [2.983496, 5.668816, 3.874706], [5.817517, 2.850996, 3.874706], [8.57286, 0.150028, 4.118448], [8.56476, 2.975949, 3.874706], [8.25255, 2.039318, 13.949689], [2.171818, 3.233783, 13.949689], [9.954582, 4.295194, 14.193431], [6.683571, -0.170282, 13.949689], [0.602839, 1.024183, 13.949689], [1.945682, 5.154667, 12.052995], [4.146263, 3.435722, 12.052995], [6.331666, 1.813182, 12.052995], [8.57286, 0.150028, 11.990302], [8.050611, 4.013763, 12.052995], [6.626639, -0.1281, 10.085548], [0.560657, 0.967251, 10.085548], [8.294732, 2.09625, 10.085548], [2.22875, 3.191601, 10.085548], [9.954582, 4.295194, 10.085548], [8.57286, 0.150028, 8.180794], [2.523723, 1.250319, 8.118101], [1.945682, 5.154667, 8.118101], [4.146263, 3.435722, 8.118101], [6.331666, 1.813182, 8.118101], [2.171818, 3.233783, 6.221407], [9.954582, 4.295194, 5.977665], [6.683571, -0.170282, 6.221407], [0.602839, 1.024183, 6.221407], [8.25255, 2.039318, 6.221407], [3.037872, 0.212505, 16.29639], [8.635337, 5.685017, 16.29639], [5.74694, 0.141928, 16.29639], [5.817517, 2.850996, 16.29639], [5.809416, 5.676916, 16.052648], [4.427694, 1.53175, 18.255777], [7.205332, -1.20429, 18.193083], [4.455098, 7.044445, 18.193083], [7.163735, 4.309388, 18.193083], [4.4135, -1.259097, 18.193083], [5.81793, 2.921851, 0.010565], [5.809416, 5.676916, 0.010565], [3.037459, 0.14165, 0.010565], [8.564482, 5.68543, 0.010565], [5.817795, 0.141515, 0.010565], [7.163735, 4.309388, 1.978013], [4.4135, -1.259097, 1.978013], [4.427694, 1.53175, 1.915319], [7.205332, -1.20429, 1.978013], [4.455098, 7.044445, 1.978013], [8.635337, 5.685017, 3.874706], [5.74694, 0.141928, 3.874706], [0.290629, 0.087552, 3.874706], [5.809416, 5.676916, 4.118448], [3.037872, 0.212505, 3.874706], [2.725662, -0.724126, 13.949689], [7.698706, 5.997227, 13.949689], [4.427694, 1.53175, 14.193431], [3.920127, 5.356606, 13.949689], [6.129727, 3.787627, 13.949689], [4.709126, -0.372221, 12.052995], [6.909707, -2.091166, 12.052995], [3.568222, 7.34007, 12.052995], [5.809416, 5.676916, 11.990302], [2.523723, 1.250319, 12.052995], [3.863195, 5.398788, 10.085548], [6.087545, 3.730695, 10.085548], [2.767844, -0.667194, 10.085548], [7.755638, 5.955045, 10.085548], [4.427694, 1.53175, 10.085548], [5.809416, 5.676916, 8.180794], [8.050611, 4.013763, 8.118101], [4.709126, -0.372221, 8.118101], [6.909707, -2.091166, 8.118101], [3.568222, 7.34007, 8.118101], [7.698706, 5.997227, 6.221407], [4.427694, 1.53175, 5.977665], [3.920127, 5.356606, 6.221407], [6.129727, 3.787627, 6.221407], [2.725662, -0.724126, 6.221407]]}, "relaxed_by_dft_angstrom": {"symbols": ["Pd", "Pd", "Pd", "Pd", "Pd", "Pd", "Pd", "Pd", "Pd", "Pd", "Pd", "Pd", "Pd", "Pd", "Pd", "Pd", "Pd", "Pd", "Pd", "Pd", "Pd", "Pd", "Pd", "Pd", "Pd", "Pd", "Pd", "Pd", "Pd", "Pd", "Pd", "Pd", "Pd", "Pd", "Pd", "Pd", "Pd", "Pd", "Pd", "Pd", "Pd", "Pd", "Pd", "Pd", "Pd", "Pd", "Pd", "Pd", "Pd", "Pd", "Pd", "Pd", "Pd", "Pd", "Pd", "Pd", "Pd", "Pd", "Pd", "Pd", "Pd", "Pd", "Pd", "Pd", "Pd", "Pd", "Pd", "Pd", "Pd", "Pd", "Pd", "Pd", "Pd", "Pd", "Pd", "Pd", "Pd", "Pd", "Pd", "Pd", "Pd", "Pd", "Pd", "Pd", "Pd", "Pd", "Pd", "Pd", "Pd", "Pd", "Pd", "Pd", "Pd", "Pd", "Pd", "Pd", "Pd", "Pd", "Pd", "Pd"], "cell": [[8.290332, -2.763444, 0.0], [2.763444, 8.290332, 0.0], [0.0, 0.0, 20.149965]], "positions": [[8.561936, 2.984952, 16.293233], [3.117452, 2.924397, 16.293233], [2.974493, 5.665992, 16.293233], [0.293453, 0.078549, 16.293233], [8.57286, 0.150028, 16.050389], [9.954582, 4.295194, 18.257148], [4.439693, 4.324836, 18.194437], [7.22078, 1.519752, 18.194437], [1.634609, 1.543749, 18.194437], [1.652252, 4.265553, 18.194437], [0.287101, 0.160391, 0.010565], [8.57286, 0.150028, 0.010565], [8.568288, 2.90311, 0.010565], [3.03561, 2.918045, 0.010565], [3.056334, 5.672344, 0.010565], [1.634609, 1.543749, 1.976659], [1.652252, 4.265553, 1.976659], [9.954582, 4.295194, 1.913948], [4.439693, 4.324836, 1.976659], [7.22078, 1.519752, 1.976659], [3.117452, 2.924397, 3.877863], [2.974493, 5.665992, 3.877863], [5.820341, 2.841993, 3.877863], [8.57286, 0.150028, 4.120707], [8.561936, 2.984952, 3.877863], [8.244889, 2.03381, 13.952845], [2.16631, 3.241444, 13.952845], [9.954582, 4.295194, 14.19569], [6.689079, -0.177943, 13.952845], [0.6105, 1.029691, 13.952845], [1.948781, 5.15514, 12.051642], [4.143164, 3.435249, 12.051642], [6.331193, 1.816281, 12.051642], [8.57286, 0.150028, 11.988931], [8.051084, 4.010664, 12.051642], [6.627417, -0.123757, 10.085548], [0.556313, 0.968029, 10.085548], [8.299075, 2.095472, 10.085548], [2.227972, 3.187257, 10.085548], [9.954582, 4.295194, 10.085548], [8.57286, 0.150028, 8.182165], [2.524196, 1.24722, 8.119454], [1.948781, 5.15514, 8.119454], [4.143164, 3.435249, 8.119454], [6.331193, 1.816281, 8.119454], [2.16631, 3.241444, 6.21825], [9.954582, 4.295194, 5.975406], [6.689079, -0.177943, 6.21825], [0.6105, 1.029691, 6.21825], [8.244889, 2.03381, 6.21825], [3.035048, 0.221508, 16.293233], [8.64434, 5.687841, 16.293233], [5.737937, 0.139104, 16.293233], [5.820341, 2.841993, 16.293233], [5.809416, 5.676916, 16.050389], [4.427694, 1.53175, 18.257148], [7.203137, -1.202052, 18.194437], [4.457336, 7.04664, 18.194437], [7.161497, 4.307193, 18.194437], [4.415696, -1.261335, 18.194437], [5.813989, 2.923835, 0.010565], [5.809416, 5.676916, 0.010565], [3.0414, 0.139666, 0.010565], [8.562498, 5.681489, 0.010565], [5.819778, 0.145456, 0.010565], [7.161497, 4.307193, 1.976659], [4.415696, -1.261335, 1.976659], [4.427694, 1.53175, 1.913948], [7.203137, -1.202052, 1.976659], [4.457336, 7.04664, 1.976659], [8.64434, 5.687841, 3.877863], [5.737937, 0.139104, 3.877863], [0.293453, 0.078549, 3.877863], [5.809416, 5.676916, 4.120707], [3.035048, 0.221508, 3.877863], [2.718001, -0.729634, 13.952845], [7.693198, 6.004888, 13.952845], [4.427694, 1.53175, 14.19569], [3.925635, 5.348945, 13.952845], [6.137388, 3.793135, 13.952845], [4.712225, -0.371748, 12.051642], [6.906608, -2.091639, 12.051642], [3.567749, 7.343169, 12.051642], [5.809416, 5.676916, 11.988931], [2.524196, 1.24722, 12.051642], [3.863973, 5.403131, 10.085548], [6.083201, 3.731473, 10.085548], [2.772187, -0.667972, 10.085548], [7.75486, 5.950701, 10.085548], [4.427694, 1.53175, 10.085548], [5.809416, 5.676916, 8.182165], [8.051084, 4.010664, 8.119454], [4.712225, -0.371748, 8.119454], [6.906608, -2.091639, 8.119454], [3.567749, 7.343169, 8.119454], [7.693198, 6.004888, 6.21825], [4.427694, 1.53175, 5.975406], [3.925635, 5.348945, 6.21825], [6.137388, 3.793135, 6.21825], [2.718001, -0.729634, 6.21825]]}}, {"cell": "Σ5(100) twist boundary with one Ba", "site": "in place of one Pd, 0.0 Å from site 2, 12 neighbours at 2.94–3.02 Å and the next at 3.80", "energy_from_the_grain_eV": -1.284, "k_mesh": [4, 4, 2], "energy_eV": -697546.0931464124, "stress_GPa": [[0.2809, 0.0, -0.0], [0.0, 0.2809, -0.0], [-0.0, -0.0, -2.26]], "total_site_moment_bohr_magnetons": 0.0, "start_made_by": "relaxation in the learned potential PET-OMat", "start_angstrom": {"symbols": ["Pd", "Pd", "Pd", "Pd", "Pd", "Pd", "Pd", "Pd", "Pd", "Pd", "Pd", "Pd", "Pd", "Pd", "Pd", "Pd", "Pd", "Pd", "Pd", "Pd", "Pd", "Pd", "Pd", "Pd", "Pd", "Pd", "Pd", "Pd", "Pd", "Pd", "Pd", "Pd", "Pd", "Pd", "Pd", "Pd", "Pd", "Pd", "Pd", "Pd", "Pd", "Pd", "Pd", "Pd", "Pd", "Pd", "Pd", "Pd", "Pd", "Pd", "Pd", "Pd", "Pd", "Pd", "Pd", "Pd", "Pd", "Pd", "Pd", "Pd", "Pd", "Pd", "Pd", "Pd", "Pd", "Pd", "Pd", "Pd", "Pd", "Pd", "Pd", "Pd", "Pd", "Pd", "Pd", "Pd", "Pd", "Ba", "Pd", "Pd", "Pd", "Pd", "Pd", "Pd", "Pd", "Pd", "Pd", "Pd", "Pd", "Pd", "Pd", "Pd", "Pd", "Pd", "Pd", "Pd", "Pd", "Pd", "Pd", "Pd"], "cell": [[8.290332, -2.763444, 0.0], [2.763444, 8.290332, 0.0], [0.0, 0.0, 20.149965]], "positions": [[8.592745, 2.975802, 16.328359], [3.030833, 2.996368, 16.391755], [2.987828, 5.699553, 16.328359], [0.264078, 0.094636, 16.328359], [8.573577, 0.153497, 16.109866], [9.955299, 4.298663, 18.309009], [4.442013, 4.336961, 18.251065], [7.230154, 1.521617, 18.251065], [1.626669, 1.548821, 18.251065], [1.637367, 4.301993, 18.275035], [0.292345, 0.159669, 0.064309], [8.573577, 0.153497, 0.05595], [8.564477, 2.91077, 0.064309], [3.041255, 2.916566, 0.038297], [3.05286, 5.671285, 0.064309], [1.639982, 1.548056, 1.998181], [1.651331, 4.264445, 2.000447], [9.955299, 4.298663, 1.944303], [4.441248, 4.323648, 1.998181], [7.216841, 1.522382, 1.998181], [3.122765, 2.927195, 3.882814], [2.971685, 5.665313, 3.881417], [5.820387, 2.840866, 3.882814], [8.573577, 0.153497, 4.125096], [8.558505, 2.991945, 3.881417], [8.154366, 2.111713, 13.959936], [2.007657, 3.323411, 13.967933], [9.955299, 4.298663, 14.197706], [6.849166, -0.252973, 13.967933], [0.702456, 0.958726, 13.959936], [1.907534, 5.168232, 12.016169], [4.115492, 3.494909, 11.958653], [6.388101, 1.848138, 11.958653], [8.573577, 0.153497, 11.941598], [8.061424, 4.056096, 12.016169], [6.645446, -0.125629, 10.035172], [0.540457, 0.956104, 10.022377], [8.316365, 2.114334, 10.022377], [2.211377, 3.196066, 10.035172], [9.955299, 4.298663, 10.039884], [8.573577, 0.153497, 8.146439], [2.530007, 1.248795, 8.09772], [1.949347, 5.162318, 8.075529], [4.141987, 3.433624, 8.09772], [6.326816, 1.821644, 8.09772], [2.167579, 3.244879, 6.205637], [9.955299, 4.298663, 5.950647], [6.689244, -0.17444, 6.205637], [0.618152, 1.038221, 6.20227], [8.238671, 2.032217, 6.20227], [2.967262, 0.13764, 16.391755], [8.632438, 5.661218, 16.328359], [5.82599, 0.07407, 16.391755], [5.889561, 2.932798, 16.391755], [5.810133, 5.680385, 16.109866], [4.428411, 1.535219, 18.250995], [7.219456, -1.231554, 18.275035], [4.425082, 7.034506, 18.275035], [7.195185, 4.326264, 18.275035], [4.414809, -1.266523, 18.251065], [5.809758, 2.922376, 0.038297], [5.810133, 5.680385, 0.05595], [3.047065, 0.148062, 0.038297], [8.567406, 5.689485, 0.064309], [5.815567, 0.153873, 0.038297], [7.157637, 4.3123, 2.000447], [4.415574, -1.25321, 1.998181], [4.428411, 1.535219, 1.932254], [7.205492, -1.194006, 2.000447], [4.46263, 7.048471, 2.000447], [8.648582, 5.695457, 3.881417], [5.734058, 0.143243, 3.882814], [0.298318, 0.078493, 3.881417], [5.810133, 5.680385, 4.125096], [3.036435, 0.229572, 3.882814], [2.640219, -0.885535, 13.967933], [7.768349, 6.099596, 13.959936], [4.428411, 1.535219, 14.241743], [3.851918, 5.261174, 13.959936], [6.216603, 3.955973, 13.967933], [4.74133, -0.42447, 11.958653], [6.949288, -2.097794, 12.016169], [3.558843, 7.304674, 12.016169], [5.810133, 5.680385, 11.941598], [2.468722, 1.2223, 11.958653], [3.849296, 5.423172, 10.022377], [6.089259, 3.752254, 10.035172], [2.767563, -0.681816, 10.035172], [7.77097, 5.937597, 10.022377], [4.428411, 1.535219, 10.075649], [5.810133, 5.680385, 8.146439], [8.05551, 4.014284, 8.075529], [4.714836, -0.363185, 8.09772], [6.907476, -2.09188, 8.075529], [3.564756, 7.346486, 8.075529], [7.688853, 6.015292, 6.20227], [4.428411, 1.535219, 5.966792], [3.931413, 5.345478, 6.20227], [6.138071, 3.796051, 6.205637], [2.718752, -0.725613, 6.205637]]}, "relaxed_by_dft_angstrom": {"symbols": ["Pd", "Pd", "Pd", "Pd", "Pd", "Pd", "Pd", "Pd", "Pd", "Pd", "Pd", "Pd", "Pd", "Pd", "Pd", "Pd", "Pd", "Pd", "Pd", "Pd", "Pd", "Pd", "Pd", "Pd", "Pd", "Pd", "Pd", "Pd", "Pd", "Pd", "Pd", "Pd", "Pd", "Pd", "Pd", "Pd", "Pd", "Pd", "Pd", "Pd", "Pd", "Pd", "Pd", "Pd", "Pd", "Pd", "Pd", "Pd", "Pd", "Pd", "Pd", "Pd", "Pd", "Pd", "Pd", "Pd", "Pd", "Pd", "Pd", "Pd", "Pd", "Pd", "Pd", "Pd", "Pd", "Pd", "Pd", "Pd", "Pd", "Pd", "Pd", "Pd", "Pd", "Pd", "Pd", "Pd", "Pd", "Ba", "Pd", "Pd", "Pd", "Pd", "Pd", "Pd", "Pd", "Pd", "Pd", "Pd", "Pd", "Pd", "Pd", "Pd", "Pd", "Pd", "Pd", "Pd", "Pd", "Pd", "Pd", "Pd"], "cell": [[8.290332, -2.763444, 0.0], [2.763444, 8.290332, 0.0], [0.0, 0.0, 20.149965]], "positions": [[8.589122, 2.967482, 16.321168], [3.034777, 2.979921, 16.392214], [2.996149, 5.69593, 16.321168], [0.267701, 0.102956, 16.321168], [8.573577, 0.153497, 16.105406], [9.955299, 4.298663, 18.298074], [4.443617, 4.339895, 18.250204], [7.233087, 1.520014, 18.250204], [1.623736, 1.550425, 18.250204], [1.639912, 4.301556, 18.267558], [0.291218, 0.158226, 0.061107], [8.573577, 0.153497, 0.056303], [8.565604, 2.912212, 0.061107], [3.040072, 2.920269, 0.036137], [3.051418, 5.672412, 0.061107], [1.640774, 1.547214, 1.996243], [1.649861, 4.265716, 2.001168], [9.955299, 4.298663, 1.944317], [4.440406, 4.322857, 1.996243], [7.216049, 1.523224, 1.996243], [3.121979, 2.925549, 3.883429], [2.971226, 5.664953, 3.882402], [5.818741, 2.841652, 3.883429], [8.573577, 0.153497, 4.123715], [8.558145, 2.992404, 3.882402], [8.178503, 2.099218, 13.949881], [2.041861, 3.313367, 13.969316], [9.955299, 4.298663, 14.195503], [6.814961, -0.242929, 13.969316], [0.678319, 0.97122, 13.949881], [1.909916, 5.166842, 12.014799], [4.118091, 3.488325, 11.966559], [6.381517, 1.845539, 11.966559], [8.573577, 0.153497, 11.94877], [8.060034, 4.053714, 12.014799], [6.64544, -0.125878, 10.039039], [0.546458, 0.958373, 10.028456], [8.310364, 2.112065, 10.028456], [2.211382, 3.196316, 10.039039], [9.955299, 4.298663, 10.03937], [8.573577, 0.153497, 8.148909], [2.529109, 1.248728, 8.100062], [1.948545, 5.162328, 8.078218], [4.14192, 3.434521, 8.100062], [6.327714, 1.821711, 8.100062], [2.166932, 3.244224, 6.207967], [9.955299, 4.298663, 5.953289], [6.689891, -0.173785, 6.207967], [0.616709, 1.038245, 6.203655], [8.240114, 2.032193, 6.203655], [2.983709, 0.141584, 16.392214], [8.624118, 5.66484, 16.321168], [5.822046, 0.090517, 16.392214], [5.873113, 2.928854, 16.392214], [5.810133, 5.680385, 16.105406], [4.428411, 1.535219, 18.265906], [7.216911, -1.231118, 18.267558], [4.425518, 7.037051, 18.267558], [7.194749, 4.323719, 18.267558], [4.413206, -1.269456, 18.250204], [5.813462, 2.923559, 0.036137], [5.810133, 5.680385, 0.056303], [3.043361, 0.146879, 0.036137], [8.568848, 5.688358, 0.061107], [5.816751, 0.150169, 0.036137], [7.158908, 4.313769, 2.001168], [4.416416, -1.252418, 1.996243], [4.428411, 1.535219, 1.929909], [7.206962, -1.195277, 2.001168], [4.461359, 7.047001, 2.001168], [8.64904, 5.695817, 3.882402], [5.734844, 0.14489, 3.883429], [0.298677, 0.078034, 3.882402], [5.810133, 5.680385, 4.123715], [3.038082, 0.228786, 3.883429], [2.650264, -0.851331, 13.969316], [7.755854, 6.075459, 13.949881], [4.428411, 1.535219, 14.245483], [3.864412, 5.285311, 13.949881], [6.206559, 3.921769, 13.969316], [4.738731, -0.417887, 11.966559], [6.946906, -2.096404, 12.014799], [3.560233, 7.307056, 12.014799], [5.810133, 5.680385, 11.94877], [2.475305, 1.224899, 11.966559], [3.851566, 5.417172, 10.028456], [6.089509, 3.752248, 10.039039], [2.767314, -0.68181, 10.039039], [7.768701, 5.943598, 10.028456], [4.428411, 1.535219, 10.072754], [5.810133, 5.680385, 8.148909], [8.05552, 4.015085, 8.078218], [4.714903, -0.364083, 8.100062], [6.908277, -2.09189, 8.078218], [3.564747, 7.345685, 8.078218], [7.688829, 6.013848, 6.203655], [4.428411, 1.535219, 5.970045], [3.931437, 5.346922, 6.203655], [6.137416, 3.796698, 6.207967], [2.719407, -0.72626, 6.207967]]}}, {"cell": "Σ5(100) twist boundary with one Ba", "site": "in place of one Pd, 0.3 Å from site 1, with like sites only 2.55 Å apart, 11 neighbours at 2.63–3.22 Å and the next at 3.50", "energy_from_the_grain_eV": -1.178, "k_mesh": [4, 4, 2], "energy_eV": -697545.9846376828, "stress_GPa": [[0.1958, 0.162, -0.467], [0.162, 0.204, -0.0627], [-0.467, -0.0627, -2.2818]], "total_site_moment_bohr_magnetons": 0.0, "start_made_by": "relaxation in the learned potential PET-OMat", "start_angstrom": {"symbols": ["Pd", "Pd", "Pd", "Pd", "Pd", "Pd", "Pd", "Pd", "Pd", "Pd", "Pd", "Pd", "Pd", "Pd", "Pd", "Pd", "Pd", "Pd", "Pd", "Pd", "Pd", "Pd", "Pd", "Pd", "Pd", "Pd", "Pd", "Pd", "Pd", "Pd", "Pd", "Pd", "Pd", "Pd", "Pd", "Pd", "Pd", "Pd", "Pd", "Pd", "Pd", "Pd", "Pd", "Pd", "Pd", "Pd", "Pd", "Pd", "Pd", "Pd", "Pd", "Ba", "Pd", "Pd", "Pd", "Pd", "Pd", "Pd", "Pd", "Pd", "Pd", "Pd", "Pd", "Pd", "Pd", "Pd", "Pd", "Pd", "Pd", "Pd", "Pd", "Pd", "Pd", "Pd", "Pd", "Pd", "Pd", "Pd", "Pd", "Pd", "Pd", "Pd", "Pd", "Pd", "Pd", "Pd", "Pd", "Pd", "Pd", "Pd", "Pd", "Pd", "Pd", "Pd", "Pd", "Pd", "Pd", "Pd", "Pd", "Pd"], "cell": [[8.290332, -2.763444, 0.0], [2.763444, 8.290332, 0.0], [0.0, 0.0, 20.149965]], "positions": [[8.627431, 2.799347, 16.376256], [3.237103, 2.944004, 16.280111], [2.969465, 5.640974, 16.300996], [0.700656, -0.02693, 16.246789], [8.691723, 0.036288, 16.074711], [10.105026, 4.288798, 18.293625], [4.527097, 4.371386, 18.258157], [7.329616, 1.574771, 18.339882], [1.799193, 1.537358, 18.215705], [1.771056, 4.240513, 18.263781], [0.416247, 0.178126, 0.053113], [8.712541, 0.163808, 0.084523], [8.695878, 2.936472, 0.072954], [3.146626, 2.944042, 0.074978], [3.177215, 5.685943, 0.07979], [1.739061, 1.570502, 2.040202], [1.761279, 4.284452, 2.026454], [10.056104, 4.331501, 1.952107], [4.552238, 4.34987, 2.029147], [7.331522, 1.549967, 2.007023], [3.216777, 2.965232, 3.938279], [3.065679, 5.702041, 3.879952], [5.937412, 2.853901, 3.906823], [8.62109, 0.157486, 4.134056], [8.669762, 3.004439, 3.8954], [8.134958, 1.985363, 13.985769], [2.088425, 3.192387, 13.959197], [9.99838, 4.059609, 14.03406], [6.500753, -0.146355, 13.88746], [0.388219, 1.042653, 13.918894], [1.859079, 5.063522, 11.99176], [4.028864, 3.375651, 11.998095], [6.239535, 1.802433, 11.989918], [8.44995, 0.134516, 11.972407], [7.952953, 3.954191, 12.033074], [6.509868, -0.142383, 10.061754], [0.422805, 0.957428, 10.063062], [8.198038, 2.066337, 10.053267], [2.105408, 3.1485, 10.045278], [9.834118, 4.272248, 10.074293], [8.467357, 0.13801, 8.1628], [2.415217, 1.228635, 8.09026], [1.828933, 5.137678, 8.094494], [4.035558, 3.410598, 8.103488], [6.237163, 1.795946, 8.106862], [2.077929, 3.222901, 6.211802], [9.899552, 4.286136, 5.993302], [6.590651, -0.205847, 6.237412], [0.489596, 1.031684, 6.240101], [8.123335, 2.023106, 6.184889], [3.349924, 0.227923, 16.315332], [8.776833, 5.787576, 15.991213], [5.98431, 0.457614, 16.350986], [5.938613, 3.058161, 16.352827], [5.667757, 5.763476, 16.04305], [4.550925, 1.612473, 18.322041], [7.386195, -1.163865, 18.251271], [4.603626, 7.062582, 18.271147], [7.279292, 4.353043, 18.287012], [4.567346, -1.172463, 18.283762], [5.910862, 2.967237, 0.096749], [5.934975, 5.716193, 0.06849], [3.155465, 0.191792, 0.080969], [8.701631, 5.714026, 0.026982], [5.941673, 0.184332, 0.078839], [7.279014, 4.34848, 2.022983], [4.532579, -1.239472, 2.01016], [4.521964, 1.567438, 1.968364], [7.313617, -1.190941, 2.013262], [4.568753, 7.07693, 2.008123], [8.741861, 5.732649, 3.934914], [5.832976, 0.176856, 3.874542], [0.404709, 0.080012, 3.910214], [5.865159, 5.690619, 4.134605], [3.144862, 0.233345, 3.900904], [2.481176, -0.655925, 14.010549], [7.35227, 6.030225, 13.704793], [4.348236, 1.532014, 14.146813], [3.890754, 5.252186, 13.928932], [6.030626, 3.716689, 13.904802], [4.532573, -0.321879, 11.976712], [6.757734, -2.110283, 12.039239], [3.458301, 7.326495, 12.001914], [5.596777, 5.638276, 11.872116], [2.366083, 1.241509, 12.031499], [3.729054, 5.369245, 10.023031], [5.984379, 3.700824, 10.042458], [2.63545, -0.665272, 10.042901], [7.630435, 5.935102, 10.085814], [4.307511, 1.519489, 10.037843], [5.712174, 5.671541, 8.176846], [7.953414, 3.99435, 8.106471], [4.595276, -0.387994, 8.105661], [6.78643, -2.108686, 8.127745], [3.454913, 7.331666, 8.110832], [7.608658, 5.987249, 6.219506], [4.3815, 1.521053, 5.989185], [3.833882, 5.327187, 6.240796], [6.029887, 3.80042, 6.242483], [2.597539, -0.741025, 6.19296]]}, "relaxed_by_dft_angstrom": {"symbols": ["Pd", "Pd", "Pd", "Pd", "Pd", "Pd", "Pd", "Pd", "Pd", "Pd", "Pd", "Pd", "Pd", "Pd", "Pd", "Pd", "Pd", "Pd", "Pd", "Pd", "Pd", "Pd", "Pd", "Pd", "Pd", "Pd", "Pd", "Pd", "Pd", "Pd", "Pd", "Pd", "Pd", "Pd", "Pd", "Pd", "Pd", "Pd", "Pd", "Pd", "Pd", "Pd", "Pd", "Pd", "Pd", "Pd", "Pd", "Pd", "Pd", "Pd", "Pd", "Ba", "Pd", "Pd", "Pd", "Pd", "Pd", "Pd", "Pd", "Pd", "Pd", "Pd", "Pd", "Pd", "Pd", "Pd", "Pd", "Pd", "Pd", "Pd", "Pd", "Pd", "Pd", "Pd", "Pd", "Pd", "Pd", "Pd", "Pd", "Pd", "Pd", "Pd", "Pd", "Pd", "Pd", "Pd", "Pd", "Pd", "Pd", "Pd", "Pd", "Pd", "Pd", "Pd", "Pd", "Pd", "Pd", "Pd", "Pd", "Pd"], "cell": [[8.290332, -2.763444, 0.0], [2.763444, 8.290332, 0.0], [0.0, 0.0, 20.149965]], "positions": [[8.633113, 2.799154, 16.374242], [3.223729, 2.936765, 16.286668], [2.980582, 5.633001, 16.308897], [0.663479, -0.027388, 16.237748], [8.686496, 0.044474, 16.084584], [10.088088, 4.287972, 18.288469], [4.526769, 4.363958, 18.25608], [7.322932, 1.565923, 18.332382], [1.78777, 1.529524, 18.213724], [1.764094, 4.238049, 18.267117], [0.410945, 0.171407, 0.049249], [8.702199, 0.156229, 0.079252], [8.688352, 2.93128, 0.067419], [3.141053, 2.938973, 0.073673], [3.170938, 5.681361, 0.076097], [1.732461, 1.568794, 2.041429], [1.75697, 4.279765, 2.025077], [10.051983, 4.32606, 1.946397], [4.548674, 4.346692, 2.030361], [7.325831, 1.546291, 2.002663], [3.212168, 2.962808, 3.939175], [3.061584, 5.703655, 3.880021], [5.934233, 2.850666, 3.905272], [8.611711, 0.156046, 4.132344], [8.668831, 2.99717, 3.891253], [8.133143, 1.997636, 13.983438], [2.08911, 3.207214, 13.964517], [9.989193, 4.0935, 14.055185], [6.511696, -0.139462, 13.882175], [0.397761, 1.048533, 13.911378], [1.857177, 5.079898, 11.999501], [4.032571, 3.391024, 12.002174], [6.238328, 1.806837, 11.992808], [8.461088, 0.14679, 11.971007], [7.955766, 3.960914, 12.029551], [6.513289, -0.138929, 10.066381], [0.434208, 0.963682, 10.064822], [8.201341, 2.072274, 10.052567], [2.112788, 3.157856, 10.046517], [9.844733, 4.275202, 10.075312], [8.47208, 0.141129, 8.164657], [2.421357, 1.231359, 8.090128], [1.837307, 5.13951, 8.095246], [4.042674, 3.412069, 8.105839], [6.242844, 1.797654, 8.108604], [2.082182, 3.220653, 6.213467], [9.911982, 4.287788, 5.991988], [6.598532, -0.205655, 6.234229], [0.494197, 1.03071, 6.240927], [8.130697, 2.025312, 6.187508], [3.328076, 0.22228, 16.313537], [8.751905, 5.772182, 15.992895], [5.977196, 0.426813, 16.351259], [5.934607, 3.037073, 16.350139], [5.67357, 5.750836, 16.037636], [4.54364, 1.605655, 18.319242], [7.369726, -1.183404, 18.240068], [4.592771, 7.058466, 18.262627], [7.273088, 4.354212, 18.280355], [4.558257, -1.17929, 18.271597], [5.909507, 2.965231, 0.092897], [5.926183, 5.71626, 0.066415], [3.146683, 0.185736, 0.077141], [8.691762, 5.712286, 0.027257], [5.931498, 0.180026, 0.070897], [7.274651, 4.347709, 2.020514], [4.524231, -1.239011, 2.009182], [4.514615, 1.565553, 1.966496], [7.305723, -1.194703, 2.006702], [4.562063, 7.073915, 2.009002], [8.735695, 5.728683, 3.929752], [5.826216, 0.17717, 3.87157], [0.396038, 0.081001, 3.906839], [5.857384, 5.688092, 4.136966], [3.138741, 0.229937, 3.902535], [2.51282, -0.654088, 14.00034], [7.406765, 6.016464, 13.741906], [4.356605, 1.536103, 14.147614], [3.877345, 5.279065, 13.925964], [6.021625, 3.725841, 13.906497], [4.539217, -0.328252, 11.982066], [6.771813, -2.102686, 12.027624], [3.468354, 7.331581, 12.006683], [5.622785, 5.651277, 11.89599], [2.377375, 1.250525, 12.035297], [3.742577, 5.372348, 10.033647], [5.989568, 3.709413, 10.047907], [2.640649, -0.662954, 10.046724], [7.637699, 5.939081, 10.084118], [4.312635, 1.523559, 10.040946], [5.716331, 5.67277, 8.176765], [7.960224, 3.997679, 8.107078], [4.600934, -0.386186, 8.106296], [6.794927, -2.105503, 8.128369], [3.461794, 7.330588, 8.114055], [7.616011, 5.984776, 6.220711], [4.392745, 1.52157, 5.989066], [3.841125, 5.324682, 6.239752], [6.033843, 3.797769, 6.243344], [2.603766, -0.740545, 6.197357]]}}, {"cell": "Σ5(100) twist boundary with one Ba", "site": "in place of one Pd, 0.3 Å from site 4, 12 neighbours at 2.95–3.00 Å and the next at 3.77", "energy_from_the_grain_eV": -0.966, "k_mesh": [4, 4, 2], "energy_eV": -697545.7737858592, "stress_GPa": [[-0.2292, 0.0, -0.0], [0.0, -0.2292, -0.0], [-0.0, -0.0, -2.2721]], "total_site_moment_bohr_magnetons": 0.0, "start_made_by": "relaxation in the learned potential PET-OMat", "start_angstrom": {"symbols": ["Pd", "Pd", "Pd", "Pd", "Pd", "Pd", "Pd", "Pd", "Pd", "Pd", "Pd", "Pd", "Pd", "Pd", "Pd", "Pd", "Pd", "Pd", "Pd", "Pd", "Pd", "Pd", "Pd", "Pd", "Pd", "Pd", "Pd", "Pd", "Pd", "Pd", "Pd", "Pd", "Pd", "Pd", "Pd", "Pd", "Pd", "Pd", "Pd", "Pd", "Pd", "Pd", "Pd", "Pd", "Pd", "Pd", "Pd", "Pd", "Pd", "Pd", "Pd", "Pd", "Pd", "Pd", "Pd", "Ba", "Pd", "Pd", "Pd", "Pd", "Pd", "Pd", "Pd", "Pd", "Pd", "Pd", "Pd", "Pd", "Pd", "Pd", "Pd", "Pd", "Pd", "Pd", "Pd", "Pd", "Pd", "Pd", "Pd", "Pd", "Pd", "Pd", "Pd", "Pd", "Pd", "Pd", "Pd", "Pd", "Pd", "Pd", "Pd", "Pd", "Pd", "Pd", "Pd", "Pd", "Pd", "Pd", "Pd", "Pd"], "cell": [[8.290332, -2.763444, 0.0], [2.763444, 8.290332, 0.0], [0.0, 0.0, 20.149965]], "positions": [[8.746699, 2.906293, 16.316935], [4.139971, 3.49382, 15.790236], [3.057339, 5.853506, 16.316935], [0.110125, 0.164146, 16.316935], [8.573578, 0.153497, 16.059836], [9.9553, 4.298663, 18.336549], [4.496503, 4.526471, 18.26409], [7.419664, 1.467128, 18.26409], [1.43716, 1.603311, 18.26409], [1.833205, 4.238496, 18.17351], [0.255357, 0.171884, 0.082123], [8.573578, 0.153497, 0.113785], [8.601468, 2.898555, 0.082123], [3.023496, 2.959972, 0.100383], [3.065076, 5.708275, 0.082123], [1.631235, 1.5508, 2.046645], [1.647232, 4.283403, 2.067503], [9.9553, 4.298663, 1.988849], [4.443993, 4.332396, 2.046645], [7.225589, 1.519639, 2.046645], [3.126611, 2.925447, 3.928786], [2.968718, 5.664907, 3.945271], [5.81864, 2.837021, 3.928786], [8.573578, 0.153497, 4.179673], [8.5581, 2.994914, 3.945271], [8.308968, 2.06529, 13.912423], [2.162751, 3.257392, 13.982575], [9.9553, 4.298663, 14.158066], [6.694073, -0.186953, 13.982575], [0.547857, 1.005149, 13.912423], [1.943183, 5.152144, 12.030733], [4.139016, 3.468921, 12.031084], [6.362114, 1.824615, 12.031084], [8.573578, 0.153497, 11.991208], [8.045337, 4.020449, 12.030733], [6.632457, -0.120235, 10.088212], [0.556212, 0.971903, 10.085133], [8.300612, 2.098536, 10.085133], [2.224368, 3.190673, 10.088212], [9.9553, 4.298663, 10.084943], [8.573578, 0.153497, 8.201308], [2.528869, 1.2523, 8.145251], [1.950631, 5.158932, 8.138899], [4.145493, 3.434763, 8.145251], [6.327956, 1.818139, 8.145251], [2.169748, 3.248428, 6.25431], [9.9553, 4.298663, 6.021256], [6.687076, -0.177989, 6.25431], [0.61563, 1.040769, 6.260747], [8.241195, 2.02967, 6.260747], [2.469812, 1.246778, 15.790236], [8.56293, 5.507265, 16.316935], [4.716853, -0.423381, 15.790236], [6.387012, 1.823661, 15.790236], [5.810134, 5.680385, 16.059836], [4.428412, 1.535219, 18.002962], [7.02362, -1.168057, 18.17351], [4.488579, 7.230344, 18.17351], [7.131689, 4.130427, 18.17351], [4.360321, -1.456032, 18.26409], [5.853165, 2.940136, 0.100383], [5.810134, 5.680385, 0.113785], [3.003659, 0.130303, 0.100383], [8.555192, 5.652496, 0.082123], [5.833328, 0.110467, 0.100383], [7.176595, 4.316399, 2.067503], [4.412831, -1.261957, 2.046645], [4.428412, 1.535219, 1.950256], [7.209592, -1.212964, 2.067503], [4.443673, 7.044371, 2.067503], [8.651551, 5.695864, 3.945271], [5.730214, 0.144992, 3.928786], [0.298725, 0.075525, 3.945271], [5.810134, 5.680385, 4.179673], [3.038185, 0.233418, 3.928786], [2.70624, -0.730441, 13.982575], [7.721927, 5.944996, 13.912423], [4.428412, 1.535219, 13.940712], [3.898341, 5.415775, 13.912423], [6.150585, 3.80088, 13.982575], [4.717808, -0.398482, 12.031084], [6.913642, -2.081705, 12.030733], [3.574932, 7.340322, 12.030733], [5.810134, 5.680385, 11.991208], [2.49471, 1.245823, 12.031084], [3.865096, 5.407419, 10.085133], [6.083866, 3.739264, 10.088212], [2.772957, -0.668825, 10.088212], [7.755172, 5.953351, 10.085133], [4.428412, 1.535219, 10.107211], [5.810134, 5.680385, 8.201308], [8.052125, 4.013001, 8.138899], [4.711332, -0.364324, 8.145251], [6.906194, -2.088493, 8.138899], [3.568144, 7.34777, 8.138899], [7.686306, 6.012769, 6.260747], [4.428412, 1.535219, 6.017389], [3.933962, 5.348002, 6.260747], [6.141621, 3.793883, 6.25431], [2.715203, -0.723444, 6.25431]]}, "relaxed_by_dft_angstrom": {"symbols": ["Pd", "Pd", "Pd", "Pd", "Pd", "Pd", "Pd", "Pd", "Pd", "Pd", "Pd", "Pd", "Pd", "Pd", "Pd", "Pd", "Pd", "Pd", "Pd", "Pd", "Pd", "Pd", "Pd", "Pd", "Pd", "Pd", "Pd", "Pd", "Pd", "Pd", "Pd", "Pd", "Pd", "Pd", "Pd", "Pd", "Pd", "Pd", "Pd", "Pd", "Pd", "Pd", "Pd", "Pd", "Pd", "Pd", "Pd", "Pd", "Pd", "Pd", "Pd", "Pd", "Pd", "Pd", "Pd", "Ba", "Pd", "Pd", "Pd", "Pd", "Pd", "Pd", "Pd", "Pd", "Pd", "Pd", "Pd", "Pd", "Pd", "Pd", "Pd", "Pd", "Pd", "Pd", "Pd", "Pd", "Pd", "Pd", "Pd", "Pd", "Pd", "Pd", "Pd", "Pd", "Pd", "Pd", "Pd", "Pd", "Pd", "Pd", "Pd", "Pd", "Pd", "Pd", "Pd", "Pd", "Pd", "Pd", "Pd", "Pd"], "cell": [[8.290332, -2.763444, 0.0], [2.763444, 8.290332, 0.0], [0.0, 0.0, 20.149965]], "positions": [[8.730647, 2.908715, 16.318416], [4.156374, 3.473669, 15.802592], [3.054917, 5.837454, 16.318416], [0.126178, 0.161724, 16.318416], [8.573578, 0.153497, 16.064114], [9.9553, 4.298663, 18.336288], [4.497143, 4.504016, 18.26551], [7.397209, 1.466488, 18.26551], [1.459616, 1.60395, 18.26551], [1.813952, 4.25115, 18.179837], [0.257635, 0.174223, 0.084359], [8.573578, 0.153497, 0.114124], [8.599189, 2.896216, 0.084359], [3.031461, 2.9585, 0.096256], [3.067416, 5.705997, 0.084359], [1.631794, 1.551401, 2.044683], [1.648538, 4.281344, 2.066489], [9.9553, 4.298663, 1.99119], [4.444594, 4.331837, 2.044683], [7.22503, 1.519038, 2.044683], [3.122898, 2.924042, 3.925449], [2.968348, 5.66581, 3.944596], [5.817235, 2.840734, 3.925449], [8.573578, 0.153497, 4.176502], [8.559003, 2.995283, 3.944596], [8.308311, 2.058389, 13.908628], [2.180255, 3.255368, 13.981175], [9.9553, 4.298663, 14.163229], [6.676569, -0.184929, 13.981175], [0.548513, 1.012049, 13.908628], [1.941377, 5.153326, 12.03707], [4.142859, 3.471029, 12.023748], [6.364222, 1.820772, 12.023748], [8.573578, 0.153497, 11.991699], [8.046519, 4.022254, 12.03707], [6.633752, -0.124432, 10.085065], [0.556479, 0.971197, 10.087597], [8.300345, 2.099242, 10.087597], [2.223072, 3.19487, 10.085065], [9.9553, 4.298663, 10.087135], [8.573578, 0.153497, 8.199418], [2.527644, 1.251814, 8.143688], [1.948024, 5.159391, 8.138357], [4.145007, 3.435987, 8.143688], [6.32918, 1.818624, 8.143688], [2.170401, 3.247815, 6.253398], [9.9553, 4.298663, 6.021678], [6.686423, -0.177377, 6.253398], [0.614556, 1.040818, 6.259427], [8.242268, 2.02962, 6.259427], [2.489963, 1.263181, 15.802592], [8.565351, 5.523317, 16.318416], [4.70045, -0.40323, 15.802592], [6.366861, 1.807258, 15.802592], [5.810134, 5.680385, 16.064114], [4.428412, 1.535219, 18.010433], [7.042873, -1.180711, 18.179837], [4.475926, 7.211091, 18.179837], [7.144343, 4.14968, 18.179837], [4.359681, -1.433577, 18.26551], [5.851693, 2.93217, 0.096256], [5.810134, 5.680385, 0.114124], [3.005131, 0.138268, 0.096256], [8.552852, 5.654774, 0.084359], [5.825363, 0.111938, 0.096256], [7.174537, 4.315093, 2.066489], [4.412231, -1.261399, 2.044683], [4.428412, 1.535219, 1.954525], [7.208286, -1.210905, 2.066489], [4.445731, 7.045678, 2.066489], [8.65192, 5.69496, 3.944596], [5.733927, 0.146396, 3.925449], [0.297821, 0.075155, 3.944596], [5.810134, 5.680385, 4.176502], [3.039589, 0.229705, 3.925449], [2.708264, -0.712938, 13.981175], [7.715026, 5.945653, 13.908628], [4.428412, 1.535219, 13.917137], [3.905242, 5.415118, 13.908628], [6.14856, 3.783376, 13.981175], [4.713965, -0.40059, 12.023748], [6.915447, -2.082887, 12.03707], [3.57375, 7.338516, 12.03707], [5.810134, 5.680385, 11.991699], [2.492602, 1.249666, 12.023748], [3.86439, 5.407152, 10.087597], [6.088063, 3.74056, 10.085065], [2.768761, -0.670121, 10.085065], [7.755878, 5.953618, 10.087597], [4.428412, 1.535219, 10.10387], [5.810134, 5.680385, 8.199418], [8.052584, 4.015608, 8.138357], [4.711817, -0.365549, 8.143688], [6.9088, -2.088952, 8.138357], [3.567684, 7.345163, 8.138357], [7.686257, 6.011695, 6.259427], [4.428412, 1.535219, 6.016647], [3.934011, 5.349075, 6.259427], [6.141008, 3.793231, 6.253398], [2.715816, -0.722792, 6.253398]]}}], "run_times": ["r²SCAN equation of state in the DFT code (1 atoms): 6 s on 16 vCPUs (AMD EPYC).", "vibrations with the learned potential PET-OMat (108 atoms): 68 s on 16 vCPUs (Intel Xeon).", "search for sites, and vibrations, with the learned potential PET-OMat, 4 runs (88 to 108 atoms): 71 to 303 s each on 16 vCPUs (AMD EPYC, Intel Xeon).", "r²SCAN relaxation, 15 runs (88 to 108 atoms): 31 to 972 s each on 16 vCPUs (AMD EPYC, Intel Xeon).", "search for the boundary's structure with the learned potential PET-OMat, 3 runs (88 to 100 atoms): 54 to 67 s each on 16 vCPUs (AMD EPYC, Intel Xeon)."]}